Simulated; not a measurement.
{"series": "Quadrupole couplings: single H atoms in oxygen vacancies in amorphous In–Ga–Zn oxide (In:Ga:Zn = 5:1:6)", "what_changes": "the site", "about": "These values are gathered from the members' own records, and the series may have further members that aren't given here. A pair of members is compared in the methods that have both. The methods disagree on it if two put it in opposite orders, each by more than any stated margin, and it's otherwise too close to tell if one is within that margin. Signs are counted likewise. A percentage is null where the mean size is within the margin. Agreement between methods doesn't show that they're right.", "quantities": [{"quantity": "the size of ²H's C_Q at an H on metal at charge −1 (with two electrons trapped on metals), in MHz", "methods_and_checks": ["Plane-wave PAW DFT in VASP 6.6.1, with the potentials In_d, Ga_d_GW, Zn, O and H, at 450 eV, in a periodic amorphous cell of about 72 metal atoms, made self-consistent at the one k-point (¼, ¼, ¼). Each run begins with a rough one in PBEsol, which in a charged cell gives a BRMIX warning, as it starts from neutral atoms. Every run is a single point at a structure that r²SCAN relaxed in our DFT code, in a cell that a learned potential had quenched. A defect's structure is a minimum from a search about one site. It needn't be the lowest there, nor its charge the stable one. The cell has one defect for about 100 O, and a uniform background cancels any charge. Its O are matched to the perfect film's by the least movement, which also names any vacant site, and a distance from the defect is from the nearest of that site and its H. r²SCAN and LAK are meta-GGAs, and HSE06 is a screened hybrid. A quadrupole coupling, as NMR sees it, is C_Q = eQV_zz/h, where V_zz is the largest principal value in size of the electric field gradient at the nucleus, with the atoms at rest and no spin. η is that tensor's asymmetry, from 0 to 1, and near 1 the sign of C_Q means little. Q is 2.85783 for ²H, −25.58 for ¹⁷O, 772 for ¹¹⁵In, 107 for ⁷¹Ga and 122 for ⁶⁷Zn, in mb (Pyykkö, Mol. Phys. 116, 1328, 2018), the last good to 8%. The cores are frozen, so their polarisation is left out. The atoms described are any H, any hydroxyl's O, the nearest metal to any H on metal and, where electrons are trapped, the nearby metal or pair of metals whose spheres gain most s electrons in r²SCAN. Beside an H, those must also match the metals that hold the electrons in our DFT code. If that leaves no O or no metal, the most changed one is added, which is that within 4 Å whose 1s level the defect moves most, up or down. In, Ga and Zn count as bonded to O within 2.65, 2.35 and 2.5 Å, and to H within 2.45, 2.2 and 2.25, and H to O within 1.3. Against PySCF's r²SCAN with all electrons in 11 small molecules, the gradients at In, Ga and Zn were on average 10 to 12% too small with the usual potentials, and 2 to 4% with semicore ones, which free the next s and p shells. With either they were about 4% too small at O, and 3% too large at H. In four cells of amorphous InGaZnO₄, semicore potentials raised In's by 10%, Ga's by 9% and Zn's by 4%. No value here is corrected for that. In five defects' cells with the usual potentials, a cutoff of 600 eV or four k-points moved an element's in r²SCAN by under 1% on average. No larger cell was tried, and no second code has repeated a film. Against seven measured couplings of Zn, Ga and O in crystalline oxides and hydroxides, r²SCAN's median miss was 20%, which misses our bar of 15%, LAK's 20% and HSE06's 18%. r²SCAN's were 20 to 26% too small at three Ga, 43% at the one Zn, and up to 17% too large at three O. With semicore potentials, which we tried afterwards, its median miss was 18%. We found none at In or H, or in a film."], "members": [{"member": "cell 1, site 137, H 161 (InZn)", "note": "Its form is shallow in r²SCAN, and may ionise in a larger cell. Its form is of a sort that in HSE06 is almost never as stable as charge +1, except in Ga-rich films with no In.", "r²SCAN": 0.076, "LAK": 0.078, "HSE06": 0.079}, {"member": "cell 1, site 138, H 161 (GaZn)", "note": "Its form is shallow in r²SCAN, and may ionise in a larger cell. Its form leaves a lasting rearrangement of the film. Its form lies over another that a wider search found at its site. Its form is of a sort that in HSE06 is almost never as stable as charge +1, except in Ga-rich films with no In.", "r²SCAN": 0.067, "LAK": 0.069, "HSE06": 0.068}, {"member": "cell 1, site 138, from a later search, H 161 (InZn)", "note": "Its form is shallow in r²SCAN, and may ionise in a larger cell. Its form is of a sort that in HSE06 is almost never as stable as charge +1, except in Ga-rich films with no In.", "r²SCAN": 0.043, "LAK": 0.044, "HSE06": 0.045}, {"member": "cell 1, site 149, H 161 (Zn2)", "note": "Its form is shallow in r²SCAN, and may ionise in a larger cell. Its form leaves a lasting rearrangement of the film. Its form lies over another that a wider search found at its site. Its form is of a sort that in HSE06 is almost never as stable as charge +1, except in Ga-rich films with no In.", "r²SCAN": 0.07, "LAK": 0.071, "HSE06": 0.072}, {"member": "cell 2, site 109, H 161 (InGa)", "note": "Its form is shallow in r²SCAN, and may ionise in a larger cell. Its form lies over another that a wider search found at its site. Its form is of a sort that in HSE06 is almost never as stable as charge +1, except in Ga-rich films with no In.", "r²SCAN": 0.086, "LAK": 0.089, "HSE06": 0.09}, {"member": "cell 2, site 109, from a later search, H 161 (Zn2)", "note": "Its form is shallow in r²SCAN, and may ionise in a larger cell. Its form lies over another that a wider search found at its site. Its form is of a sort that in HSE06 is almost never as stable as charge +1, except in Ga-rich films with no In.", "r²SCAN": 0.066, "LAK": 0.067, "HSE06": 0.068}, {"member": "cell 2, site 133, H 161 (In2Zn)", "note": "Its form is shallow in r²SCAN, and may ionise in a larger cell. Its form lies over another that a wider search found at its site. Its form is of a sort that in HSE06 is almost never as stable as charge +1, except in Ga-rich films with no In.", "r²SCAN": 0.04, "LAK": 0.041, "HSE06": 0.042}, {"member": "cell 2, site 133, from a later search, H 161 (InZn)", "note": "Its form is of a sort that in HSE06 is almost never as stable as charge +1, except in Ga-rich films with no In. Its form relaxes to another structure in HSE06.", "r²SCAN": 0.047, "LAK": 0.049, "HSE06": 0.049}, {"member": "cell 2, site 145, H 161 (In3)", "note": "Its form is shallow in r²SCAN, and may ionise in a larger cell. Its form leaves a lasting rearrangement of the film. Its form lies over another that a wider search found at its site. Its form is of a sort that in HSE06 is almost never as stable as charge +1, except in Ga-rich films with no In.", "r²SCAN": 0.054, "LAK": 0.056, "HSE06": 0.054}, {"member": "cell 3, site 73, H 161 (GaZn)", "note": "Its form lies over another that a wider search found at its site. Its form is of a sort that in HSE06 is almost never as stable as charge +1, except in Ga-rich films with no In. Its form relaxes to another structure in HSE06.", "r²SCAN": 0.095, "LAK": 0.098, "HSE06": 0.097}, {"member": "cell 3, site 73, from a later search, H 161 (In2)", "note": "Its form is shallow in r²SCAN, and may ionise in a larger cell. Its form is of a sort that in HSE06 is almost never as stable as charge +1, except in Ga-rich films with no In.", "r²SCAN": 0.057, "LAK": 0.059, "HSE06": 0.059}, {"member": "cell 3, site 79, H 161 (InZn2)", "note": "Its form leaves a lasting rearrangement of the film. Its form is of a sort that in HSE06 is almost never as stable as charge +1, except in Ga-rich films with no In.", "r²SCAN": 0.053, "LAK": 0.055, "HSE06": 0.055}, {"member": "cell 3, site 97, H 161 (In3)", "note": "Its form is shallow in r²SCAN, and may ionise in a larger cell. Its form lies over another that a wider search found at its site. Its form is of a sort that in HSE06 is almost never as stable as charge +1, except in Ga-rich films with no In.", "r²SCAN": 0.053, "LAK": 0.056, "HSE06": 0.055}, {"member": "cell 3, site 97, from a later search, H 161 (In2)", "note": "Its form is shallow in r²SCAN, and may ionise in a larger cell. Its form is of a sort that in HSE06 is almost never as stable as charge +1, except in Ga-rich films with no In.", "r²SCAN": 0.056, "LAK": 0.059, "HSE06": 0.057}, {"member": "cell 4, site 115, H 161 (InZn)", "note": "Its form is shallow in r²SCAN, and may ionise in a larger cell. Its form lies over another that a wider search found at its site. Its form is of a sort that in HSE06 is almost never as stable as charge +1, except in Ga-rich films with no In.", "r²SCAN": 0.036, "LAK": 0.038, "HSE06": 0.037}, {"member": "cell 4, site 151, H 161 (InGa)", "note": "Its form is shallow in r²SCAN, and may ionise in a larger cell. Its form is of a sort that in HSE06 is almost never as stable as charge +1, except in Ga-rich films with no In.", "r²SCAN": 0.071, "LAK": 0.074, "HSE06": 0.073}, {"member": "cell 4, site 81, H 161 (InZn)", "note": "Its form is shallow in r²SCAN, and may ionise in a larger cell. Its form lies over another that a wider search found at its site. Its form is of a sort that in HSE06 is almost never as stable as charge +1, except in Ga-rich films with no In.", "r²SCAN": 0.058, "LAK": 0.06, "HSE06": 0.058}, {"member": "cell 4, site 81, from a later search, H 161 (InZn)", "note": "Its form is shallow in r²SCAN, and may ionise in a larger cell. Its form lies over another that a wider search found at its site. Its form is of a sort that in HSE06 is almost never as stable as charge +1, except in Ga-rich films with no In. Its form relaxes to another structure in HSE06.", "r²SCAN": 0.038, "LAK": 0.04, "HSE06": 0.041}, {"member": "cell 5, site 123, H 161 (In2)", "note": "Its form is shallow in r²SCAN, and may ionise in a larger cell. Its form lies over another that a wider search found at its site. Its form is of a sort that in HSE06 is almost never as stable as charge +1, except in Ga-rich films with no In.", "r²SCAN": 0.045, "LAK": 0.047, "HSE06": 0.046}, {"member": "cell 5, site 148, H 161 (In)", "note": "Its form is shallow in r²SCAN, and may ionise in a larger cell. Its form is of a sort that in HSE06 is almost never as stable as charge +1, except in Ga-rich films with no In.", "r²SCAN": 0.043, "LAK": 0.045, "HSE06": 0.044}, {"member": "cell 5, site 76, H 161 (Zn3)", "note": "Its form is shallow in r²SCAN, and may ionise in a larger cell. Its form is of a sort that in HSE06 is almost never as stable as charge +1, except in Ga-rich films with no In.", "r²SCAN": 0.041, "LAK": 0.041, "HSE06": 0.043}, {"member": "cell 6, site 120, H 161 (InZn)", "note": "Its form is shallow in r²SCAN, and may ionise in a larger cell. Its form is of a sort that in HSE06 is almost never as stable as charge +1, except in Ga-rich films with no In.", "r²SCAN": 0.065, "LAK": 0.067, "HSE06": 0.067}, {"member": "cell 6, site 130, H 161 (Zn2)", "note": "Its form lies over another that a wider search found at its site. Its form is of a sort that in HSE06 is almost never as stable as charge +1, except in Ga-rich films with no In.", "r²SCAN": 0.085, "LAK": 0.087, "HSE06": 0.088}, {"member": "cell 6, site 130, from a later search, H 161 (In2Zn)", "note": "Its form is shallow in r²SCAN, and may ionise in a larger cell. Its form lies over another that a wider search found at its site. Its form is of a sort that in HSE06 is almost never as stable as charge +1, except in Ga-rich films with no In.", "r²SCAN": 0.039, "LAK": 0.041, "HSE06": 0.04}, {"member": "cell 7, site 100, H 161 (InZn)", "note": "Its form lies over another that a wider search found at its site. Its form is of a sort that in HSE06 is almost never as stable as charge +1, except in Ga-rich films with no In.", "r²SCAN": 0.081, "LAK": 0.083, "HSE06": 0.083}, {"member": "cell 7, site 101, H 161 (InZn)", "note": "Its form is shallow in r²SCAN, and may ionise in a larger cell. Its form lies over another that a wider search found at its site. Its form is of a sort that in HSE06 is almost never as stable as charge +1, except in Ga-rich films with no In.", "r²SCAN": 0.076, "LAK": 0.08, "HSE06": 0.077}, {"member": "cell 7, site 101, from a later search, H 161 (InZn)", "note": "Its form is shallow in r²SCAN, and may ionise in a larger cell. Its form lies over another that a wider search found at its site. Its form is of a sort that in HSE06 is almost never as stable as charge +1, except in Ga-rich films with no In.", "r²SCAN": 0.083, "LAK": 0.086, "HSE06": 0.084}, {"member": "cell 7, site 121, H 161 (InGa)", "note": "Its form is shallow in r²SCAN, and may ionise in a larger cell. Its form lies over another that a wider search found at its site. Its form is of a sort that in HSE06 is almost never as stable as charge +1, except in Ga-rich films with no In.", "r²SCAN": 0.053, "LAK": 0.055, "HSE06": 0.055}], "agreement": {"margin": 0.002, "all methods": {"on_each_member's_sign": {"agree": 28, "disagree": 0}, "on_each_pair's_order": {"agree": 342, "disagree": 0, "too_close_to_tell": 36}}, "LAK against r²SCAN": {"on_each_member's_sign": {"agree": 28, "disagree": 0}, "on_each_pair's_order": {"agree": 346, "disagree": 0, "too_close_to_tell": 32}, "mean_difference": 0.00207, "mean_absolute_difference_as_percent_of_the_mean_size": 3.5, "mean_absolute_difference_in_changes_between_members_as_percent_of_their_mean_size": 4.2}, "HSE06 against r²SCAN": {"on_each_member's_sign": {"agree": 28, "disagree": 0}, "on_each_pair's_order": {"agree": 343, "disagree": 0, "too_close_to_tell": 35}, "mean_difference": 0.00175, "mean_absolute_difference_as_percent_of_the_mean_size": 2.9, "mean_absolute_difference_in_changes_between_members_as_percent_of_their_mean_size": 4.8}}}, {"quantity": "the size of ²H's C_Q at an H on metal at charge +1, in MHz", "methods_and_checks": ["Plane-wave PAW DFT in VASP 6.6.1, with the potentials In_d, Ga_d_GW, Zn, O and H, at 450 eV, in a periodic amorphous cell of about 72 metal atoms, made self-consistent at the one k-point (¼, ¼, ¼). Each run begins with a rough one in PBEsol, which in a charged cell gives a BRMIX warning, as it starts from neutral atoms. Every run is a single point at a structure that r²SCAN relaxed in our DFT code, in a cell that a learned potential had quenched. A defect's structure is a minimum from a search about one site. It needn't be the lowest there, nor its charge the stable one. The cell has one defect for about 100 O, and a uniform background cancels any charge. Its O are matched to the perfect film's by the least movement, which also names any vacant site, and a distance from the defect is from the nearest of that site and its H. r²SCAN and LAK are meta-GGAs, and HSE06 is a screened hybrid. A quadrupole coupling, as NMR sees it, is C_Q = eQV_zz/h, where V_zz is the largest principal value in size of the electric field gradient at the nucleus, with the atoms at rest and no spin. η is that tensor's asymmetry, from 0 to 1, and near 1 the sign of C_Q means little. Q is 2.85783 for ²H, −25.58 for ¹⁷O, 772 for ¹¹⁵In, 107 for ⁷¹Ga and 122 for ⁶⁷Zn, in mb (Pyykkö, Mol. Phys. 116, 1328, 2018), the last good to 8%. The cores are frozen, so their polarisation is left out. The atoms described are any H, any hydroxyl's O, the nearest metal to any H on metal and, where electrons are trapped, the nearby metal or pair of metals whose spheres gain most s electrons in r²SCAN. Beside an H, those must also match the metals that hold the electrons in our DFT code. If that leaves no O or no metal, the most changed one is added, which is that within 4 Å whose 1s level the defect moves most, up or down. In, Ga and Zn count as bonded to O within 2.65, 2.35 and 2.5 Å, and to H within 2.45, 2.2 and 2.25, and H to O within 1.3. Against PySCF's r²SCAN with all electrons in 11 small molecules, the gradients at In, Ga and Zn were on average 10 to 12% too small with the usual potentials, and 2 to 4% with semicore ones, which free the next s and p shells. With either they were about 4% too small at O, and 3% too large at H. In four cells of amorphous InGaZnO₄, semicore potentials raised In's by 10%, Ga's by 9% and Zn's by 4%. No value here is corrected for that. In five defects' cells with the usual potentials, a cutoff of 600 eV or four k-points moved an element's in r²SCAN by under 1% on average. No larger cell was tried, and no second code has repeated a film. Against seven measured couplings of Zn, Ga and O in crystalline oxides and hydroxides, r²SCAN's median miss was 20%, which misses our bar of 15%, LAK's 20% and HSE06's 18%. r²SCAN's were 20 to 26% too small at three Ga, 43% at the one Zn, and up to 17% too large at three O. With semicore potentials, which we tried afterwards, its median miss was 18%. We found none at In or H, or in a film."], "members": [{"member": "cell 1, site 137, H 161 (InZn)", "r²SCAN": 0.053, "LAK": 0.055, "HSE06": 0.054}, {"member": "cell 1, site 138, H 161 (GaZn)", "r²SCAN": 0.062, "LAK": 0.064, "HSE06": 0.064}, {"member": "cell 1, site 149, H 161 (InZn)", "r²SCAN": 0.045, "LAK": 0.047, "HSE06": 0.045}, {"member": "cell 2, site 109, H 161 (InZn)", "note": "Its form leaves a lasting rearrangement of the film.", "r²SCAN": 0.055, "LAK": 0.057, "HSE06": 0.058}, {"member": "cell 2, site 133, H 161 (In2Zn)", "r²SCAN": 0.042, "LAK": 0.043, "HSE06": 0.044}, {"member": "cell 2, site 145, H 161 (In2)", "note": "Its form lies over another that a wider search found at its site.", "r²SCAN": 0.052, "LAK": 0.055, "HSE06": 0.054}, {"member": "cell 3, site 73, H 161 (GaZn)", "r²SCAN": 0.08, "LAK": 0.083, "HSE06": 0.082}, {"member": "cell 3, site 79, H 161 (In2Zn)", "r²SCAN": 0.035, "LAK": 0.036, "HSE06": 0.036}, {"member": "cell 3, site 97, H 161 (In3)", "r²SCAN": 0.064, "LAK": 0.066, "HSE06": 0.064}, {"member": "cell 4, site 115, H 161 (InGaZn)", "r²SCAN": 0.05, "LAK": 0.052, "HSE06": 0.052}, {"member": "cell 4, site 151, H 161 (InGa)", "r²SCAN": 0.07, "LAK": 0.072, "HSE06": 0.072}, {"member": "cell 4, site 81, H 161 (InZn)", "r²SCAN": 0.04, "LAK": 0.041, "HSE06": 0.042}, {"member": "cell 5, site 123, H 161 (InGa)", "r²SCAN": 0.07, "LAK": 0.073, "HSE06": 0.072}, {"member": "cell 5, site 148, H 161 (In2)", "note": "Its form leaves a lasting rearrangement of the film.", "r²SCAN": 0.066, "LAK": 0.069, "HSE06": 0.067}, {"member": "cell 5, site 76, H 161 (Zn3)", "r²SCAN": 0.043, "LAK": 0.044, "HSE06": 0.045}, {"member": "cell 6, site 120, H 161 (InZn)", "r²SCAN": 0.057, "LAK": 0.059, "HSE06": 0.06}, {"member": "cell 6, site 130, H 161 (Zn2)", "note": "Its form leaves a lasting rearrangement of the film.", "r²SCAN": 0.072, "LAK": 0.074, "HSE06": 0.074}, {"member": "cell 6, site 133, H 161 (In2)", "r²SCAN": 0.044, "LAK": 0.046, "HSE06": 0.046}, {"member": "cell 7, site 100, H 161 (InZn)", "r²SCAN": 0.031, "LAK": 0.032, "HSE06": 0.033}, {"member": "cell 7, site 101, H 161 (In2Zn)", "note": "Its form leaves a lasting rearrangement of the film.", "r²SCAN": 0.057, "LAK": 0.059, "HSE06": 0.058}, {"member": "cell 7, site 121, H 161 (Ga)", "r²SCAN": 0.071, "LAK": 0.074, "HSE06": 0.072}], "agreement": {"margin": 0.002, "all methods": {"on_each_member's_sign": {"agree": 21, "disagree": 0}, "on_each_pair's_order": {"agree": 187, "disagree": 0, "too_close_to_tell": 23}}, "LAK against r²SCAN": {"on_each_member's_sign": {"agree": 21, "disagree": 0}, "on_each_pair's_order": {"agree": 189, "disagree": 0, "too_close_to_tell": 21}, "mean_difference": 0.002, "mean_absolute_difference_as_percent_of_the_mean_size": 3.6, "mean_absolute_difference_in_changes_between_members_as_percent_of_their_mean_size": 4.8}, "HSE06 against r²SCAN": {"on_each_member's_sign": {"agree": 21, "disagree": 0}, "on_each_pair's_order": {"agree": 188, "disagree": 0, "too_close_to_tell": 22}, "mean_difference": 0.00167, "mean_absolute_difference_as_percent_of_the_mean_size": 3.0, "mean_absolute_difference_in_changes_between_members_as_percent_of_their_mean_size": 5.2}}}, {"quantity": "the size of ¹⁷O's C_Q at the most changed O within 4 Å at charge +1, in MHz", "methods_and_checks": ["Plane-wave PAW DFT in VASP 6.6.1, with the potentials In_d, Ga_d_GW, Zn, O and H, at 450 eV, in a periodic amorphous cell of about 72 metal atoms, made self-consistent at the one k-point (¼, ¼, ¼). Each run begins with a rough one in PBEsol, which in a charged cell gives a BRMIX warning, as it starts from neutral atoms. Every run is a single point at a structure that r²SCAN relaxed in our DFT code, in a cell that a learned potential had quenched. A defect's structure is a minimum from a search about one site. It needn't be the lowest there, nor its charge the stable one. The cell has one defect for about 100 O, and a uniform background cancels any charge. Its O are matched to the perfect film's by the least movement, which also names any vacant site, and a distance from the defect is from the nearest of that site and its H. r²SCAN and LAK are meta-GGAs, and HSE06 is a screened hybrid. A quadrupole coupling, as NMR sees it, is C_Q = eQV_zz/h, where V_zz is the largest principal value in size of the electric field gradient at the nucleus, with the atoms at rest and no spin. η is that tensor's asymmetry, from 0 to 1, and near 1 the sign of C_Q means little. Q is 2.85783 for ²H, −25.58 for ¹⁷O, 772 for ¹¹⁵In, 107 for ⁷¹Ga and 122 for ⁶⁷Zn, in mb (Pyykkö, Mol. Phys. 116, 1328, 2018), the last good to 8%. The cores are frozen, so their polarisation is left out. The atoms described are any H, any hydroxyl's O, the nearest metal to any H on metal and, where electrons are trapped, the nearby metal or pair of metals whose spheres gain most s electrons in r²SCAN. Beside an H, those must also match the metals that hold the electrons in our DFT code. If that leaves no O or no metal, the most changed one is added, which is that within 4 Å whose 1s level the defect moves most, up or down. In, Ga and Zn count as bonded to O within 2.65, 2.35 and 2.5 Å, and to H within 2.45, 2.2 and 2.25, and H to O within 1.3. Against PySCF's r²SCAN with all electrons in 11 small molecules, the gradients at In, Ga and Zn were on average 10 to 12% too small with the usual potentials, and 2 to 4% with semicore ones, which free the next s and p shells. With either they were about 4% too small at O, and 3% too large at H. In four cells of amorphous InGaZnO₄, semicore potentials raised In's by 10%, Ga's by 9% and Zn's by 4%. No value here is corrected for that. In five defects' cells with the usual potentials, a cutoff of 600 eV or four k-points moved an element's in r²SCAN by under 1% on average. No larger cell was tried, and no second code has repeated a film. Against seven measured couplings of Zn, Ga and O in crystalline oxides and hydroxides, r²SCAN's median miss was 20%, which misses our bar of 15%, LAK's 20% and HSE06's 18%. r²SCAN's were 20 to 26% too small at three Ga, 43% at the one Zn, and up to 17% too large at three O. With semicore potentials, which we tried afterwards, its median miss was 18%. We found none at In or H, or in a film."], "members": [{"member": "cell 1, site 137, O 117 (In2Zn2)", "r²SCAN": 2.98, "LAK": 2.85, "HSE06": 3.13}, {"member": "cell 1, site 138, O 158 (In2Ga)", "r²SCAN": 4.56, "LAK": 4.22, "HSE06": 4.82}, {"member": "cell 1, site 149, O 82 (InZn3)", "r²SCAN": 2.73, "LAK": 2.59, "HSE06": 2.94}, {"member": "cell 2, site 109, O 74 (In2Zn)", "note": "Its form leaves a lasting rearrangement of the film.", "r²SCAN": 4.19, "LAK": 3.79, "HSE06": 4.51}, {"member": "cell 2, site 133, O 97 (In4)", "r²SCAN": 2.3, "LAK": 2.18, "HSE06": 2.44}, {"member": "cell 2, site 145, O 118 (In2Ga)", "note": "Its form lies over another that a wider search found at its site.", "r²SCAN": 5.3, "LAK": 4.95, "HSE06": 5.54}, {"member": "cell 3, site 73, O 149 (InZn3)", "r²SCAN": 2.25, "LAK": 2.12, "HSE06": 2.34}, {"member": "cell 3, site 79, O 93 (InZn3)", "r²SCAN": 1.57, "LAK": 1.51, "HSE06": 1.54}, {"member": "cell 3, site 97, O 123 (In4)", "r²SCAN": 2.21, "LAK": 2.09, "HSE06": 2.31}, {"member": "cell 4, site 115, O 79 (In2GaZn)", "r²SCAN": 1.67, "LAK": 1.59, "HSE06": 1.78}, {"member": "cell 4, site 151, O 103 (In2Zn2)", "r²SCAN": 2.72, "LAK": 2.51, "HSE06": 2.86}, {"member": "cell 4, site 81, O 74 (InZn3)", "r²SCAN": 3.41, "LAK": 3.22, "HSE06": 3.55}, {"member": "cell 5, site 123, O 119 (In2Zn)", "r²SCAN": 4.31, "LAK": 4.01, "HSE06": 4.51}, {"member": "cell 5, site 148, O 114 (GaZn3)", "note": "Its form leaves a lasting rearrangement of the film.", "r²SCAN": 2.49, "LAK": 2.32, "HSE06": 2.57}, {"member": "cell 5, site 76, O 79 (InZn3)", "r²SCAN": 2.29, "LAK": 2.21, "HSE06": 2.28}, {"member": "cell 6, site 120, O 73 (In2Ga)", "r²SCAN": 3.55, "LAK": 3.16, "HSE06": 3.83}, {"member": "cell 6, site 130, O 103 (InZn3)", "note": "Its form leaves a lasting rearrangement of the film.", "r²SCAN": 3.71, "LAK": 3.49, "HSE06": 3.9}, {"member": "cell 6, site 133, O 83 (In3)", "r²SCAN": 5.91, "LAK": 5.53, "HSE06": 6.17}, {"member": "cell 7, site 100, O 125 (In3Zn)", "r²SCAN": 3.26, "LAK": 3.01, "HSE06": 3.43}, {"member": "cell 7, site 101, O 152 (InZn3)", "note": "Its form leaves a lasting rearrangement of the film.", "r²SCAN": 2.47, "LAK": 2.35, "HSE06": 2.55}, {"member": "cell 7, site 121, O 120 (In2Zn)", "r²SCAN": 6.44, "LAK": 5.98, "HSE06": 6.71}], "agreement": {"margin": 0.02, "all methods": {"on_each_member's_sign": {"agree": 21, "disagree": 0}, "on_each_pair's_order": {"agree": 203, "disagree": 4, "too_close_to_tell": 3}}, "LAK against r²SCAN": {"on_each_member's_sign": {"agree": 21, "disagree": 0}, "on_each_pair's_order": {"agree": 206, "disagree": 1, "too_close_to_tell": 3}, "mean_difference": -0.221, "mean_absolute_difference_as_percent_of_the_mean_size": 6.6, "mean_absolute_difference_in_changes_between_members_as_percent_of_their_mean_size": 9.3}, "HSE06 against r²SCAN": {"on_each_member's_sign": {"agree": 21, "disagree": 0}, "on_each_pair's_order": {"agree": 204, "disagree": 2, "too_close_to_tell": 4}, "mean_difference": 0.161, "mean_absolute_difference_as_percent_of_the_mean_size": 4.9, "mean_absolute_difference_in_changes_between_members_as_percent_of_their_mean_size": 7.1}}}, {"quantity": "the size of ¹⁷O's C_Q at the most changed O within 4 Å at charge −1 (with two electrons trapped on metals), in MHz", "methods_and_checks": ["Plane-wave PAW DFT in VASP 6.6.1, with the potentials In_d, Ga_d_GW, Zn, O and H, at 450 eV, in a periodic amorphous cell of about 72 metal atoms, made self-consistent at the one k-point (¼, ¼, ¼). Each run begins with a rough one in PBEsol, which in a charged cell gives a BRMIX warning, as it starts from neutral atoms. Every run is a single point at a structure that r²SCAN relaxed in our DFT code, in a cell that a learned potential had quenched. A defect's structure is a minimum from a search about one site. It needn't be the lowest there, nor its charge the stable one. The cell has one defect for about 100 O, and a uniform background cancels any charge. Its O are matched to the perfect film's by the least movement, which also names any vacant site, and a distance from the defect is from the nearest of that site and its H. r²SCAN and LAK are meta-GGAs, and HSE06 is a screened hybrid. A quadrupole coupling, as NMR sees it, is C_Q = eQV_zz/h, where V_zz is the largest principal value in size of the electric field gradient at the nucleus, with the atoms at rest and no spin. η is that tensor's asymmetry, from 0 to 1, and near 1 the sign of C_Q means little. Q is 2.85783 for ²H, −25.58 for ¹⁷O, 772 for ¹¹⁵In, 107 for ⁷¹Ga and 122 for ⁶⁷Zn, in mb (Pyykkö, Mol. Phys. 116, 1328, 2018), the last good to 8%. The cores are frozen, so their polarisation is left out. The atoms described are any H, any hydroxyl's O, the nearest metal to any H on metal and, where electrons are trapped, the nearby metal or pair of metals whose spheres gain most s electrons in r²SCAN. Beside an H, those must also match the metals that hold the electrons in our DFT code. If that leaves no O or no metal, the most changed one is added, which is that within 4 Å whose 1s level the defect moves most, up or down. In, Ga and Zn count as bonded to O within 2.65, 2.35 and 2.5 Å, and to H within 2.45, 2.2 and 2.25, and H to O within 1.3. Against PySCF's r²SCAN with all electrons in 11 small molecules, the gradients at In, Ga and Zn were on average 10 to 12% too small with the usual potentials, and 2 to 4% with semicore ones, which free the next s and p shells. With either they were about 4% too small at O, and 3% too large at H. In four cells of amorphous InGaZnO₄, semicore potentials raised In's by 10%, Ga's by 9% and Zn's by 4%. No value here is corrected for that. In five defects' cells with the usual potentials, a cutoff of 600 eV or four k-points moved an element's in r²SCAN by under 1% on average. No larger cell was tried, and no second code has repeated a film. Against seven measured couplings of Zn, Ga and O in crystalline oxides and hydroxides, r²SCAN's median miss was 20%, which misses our bar of 15%, LAK's 20% and HSE06's 18%. r²SCAN's were 20 to 26% too small at three Ga, 43% at the one Zn, and up to 17% too large at three O. With semicore potentials, which we tried afterwards, its median miss was 18%. We found none at In or H, or in a film."], "members": [{"member": "cell 1, site 137, O 140 (In3Zn)", "note": "Its form is shallow in r²SCAN, and may ionise in a larger cell. Its form is of a sort that in HSE06 is almost never as stable as charge +1, except in Ga-rich films with no In.", "r²SCAN": 3.66, "LAK": 3.56, "HSE06": 3.75}, {"member": "cell 1, site 138, O 93 (InZn2)", "note": "Its form is shallow in r²SCAN, and may ionise in a larger cell. Its form leaves a lasting rearrangement of the film. Its form lies over another that a wider search found at its site. Its form is of a sort that in HSE06 is almost never as stable as charge +1, except in Ga-rich films with no In.", "r²SCAN": 2.92, "LAK": 2.66, "HSE06": 3.07}, {"member": "cell 1, site 138, from a later search, O 160 (InGa2)", "note": "Its form is shallow in r²SCAN, and may ionise in a larger cell. Its form is of a sort that in HSE06 is almost never as stable as charge +1, except in Ga-rich films with no In.", "r²SCAN": 5.12, "LAK": 4.89, "HSE06": 5.27}, {"member": "cell 1, site 149, O 115 (In2Zn2)", "note": "Its form is shallow in r²SCAN, and may ionise in a larger cell. Its form leaves a lasting rearrangement of the film. Its form lies over another that a wider search found at its site. Its form is of a sort that in HSE06 is almost never as stable as charge +1, except in Ga-rich films with no In.", "r²SCAN": 2.51, "LAK": 2.36, "HSE06": 2.61}, {"member": "cell 2, site 109, O 74 (Zn3)", "note": "Its form is shallow in r²SCAN, and may ionise in a larger cell. Its form lies over another that a wider search found at its site. Its form is of a sort that in HSE06 is almost never as stable as charge +1, except in Ga-rich films with no In.", "r²SCAN": 4.99, "LAK": 4.87, "HSE06": 5.41}, {"member": "cell 2, site 109, from a later search, O 128 (InZn3)", "note": "Its form is shallow in r²SCAN, and may ionise in a larger cell. Its form lies over another that a wider search found at its site. Its form is of a sort that in HSE06 is almost never as stable as charge +1, except in Ga-rich films with no In.", "r²SCAN": 1.93, "LAK": 1.87, "HSE06": 1.98}, {"member": "cell 2, site 133, O 94 (InZn2)", "note": "Its form is shallow in r²SCAN, and may ionise in a larger cell. Its form lies over another that a wider search found at its site. Its form is of a sort that in HSE06 is almost never as stable as charge +1, except in Ga-rich films with no In.", "r²SCAN": 3.93, "LAK": 3.68, "HSE06": 4.12}, {"member": "cell 2, site 133, from a later search, O 122 (In2GaZn)", "note": "Its form is of a sort that in HSE06 is almost never as stable as charge +1, except in Ga-rich films with no In. Its form relaxes to another structure in HSE06.", "r²SCAN": 1.74, "LAK": 1.75, "HSE06": 1.73}, {"member": "cell 2, site 145, O 101 (In2GaZn)", "note": "Its form is shallow in r²SCAN, and may ionise in a larger cell. Its form leaves a lasting rearrangement of the film. Its form lies over another that a wider search found at its site. Its form is of a sort that in HSE06 is almost never as stable as charge +1, except in Ga-rich films with no In.", "r²SCAN": 2.0, "LAK": 1.91, "HSE06": 2.13}, {"member": "cell 3, site 73, O 125 (InZn2)", "note": "Its form lies over another that a wider search found at its site. Its form is of a sort that in HSE06 is almost never as stable as charge +1, except in Ga-rich films with no In. Its form relaxes to another structure in HSE06.", "r²SCAN": 4.39, "LAK": 4.12, "HSE06": 4.58}, {"member": "cell 3, site 73, from a later search, O 101 (In2Ga)", "note": "Its form is shallow in r²SCAN, and may ionise in a larger cell. Its form is of a sort that in HSE06 is almost never as stable as charge +1, except in Ga-rich films with no In.", "r²SCAN": 3.95, "LAK": 3.76, "HSE06": 4.07}, {"member": "cell 3, site 79, O 72 (In2Ga)", "note": "Its form leaves a lasting rearrangement of the film. Its form is of a sort that in HSE06 is almost never as stable as charge +1, except in Ga-rich films with no In.", "r²SCAN": 2.52, "LAK": 2.34, "HSE06": 2.59}, {"member": "cell 3, site 97, O 103 (In3Zn)", "note": "Its form is shallow in r²SCAN, and may ionise in a larger cell. Its form lies over another that a wider search found at its site. Its form is of a sort that in HSE06 is almost never as stable as charge +1, except in Ga-rich films with no In.", "r²SCAN": 2.47, "LAK": 2.32, "HSE06": 2.64}, {"member": "cell 3, site 97, from a later search, O 94 (InZn3)", "note": "Its form is shallow in r²SCAN, and may ionise in a larger cell. Its form is of a sort that in HSE06 is almost never as stable as charge +1, except in Ga-rich films with no In.", "r²SCAN": 1.83, "LAK": 1.76, "HSE06": 1.82}, {"member": "cell 4, site 115, O 141 (Zn4)", "note": "Its form is shallow in r²SCAN, and may ionise in a larger cell. Its form lies over another that a wider search found at its site. Its form is of a sort that in HSE06 is almost never as stable as charge +1, except in Ga-rich films with no In.", "r²SCAN": 1.55, "LAK": 1.48, "HSE06": 1.63}, {"member": "cell 4, site 151, O 131 (InZn2)", "note": "Its form is shallow in r²SCAN, and may ionise in a larger cell. Its form is of a sort that in HSE06 is almost never as stable as charge +1, except in Ga-rich films with no In.", "r²SCAN": 4.62, "LAK": 4.29, "HSE06": 4.83}, {"member": "cell 4, site 81, O 86 (InGaZn2)", "note": "Its form is shallow in r²SCAN, and may ionise in a larger cell. Its form lies over another that a wider search found at its site. Its form is of a sort that in HSE06 is almost never as stable as charge +1, except in Ga-rich films with no In.", "r²SCAN": 4.15, "LAK": 4.01, "HSE06": 4.34}, {"member": "cell 4, site 81, from a later search, O 92 (In3)", "note": "Its form is shallow in r²SCAN, and may ionise in a larger cell. Its form lies over another that a wider search found at its site. Its form is of a sort that in HSE06 is almost never as stable as charge +1, except in Ga-rich films with no In. Its form relaxes to another structure in HSE06.", "r²SCAN": 4.43, "LAK": 4.03, "HSE06": 4.63}, {"member": "cell 5, site 123, O 72 (In2Zn)", "note": "Its form is shallow in r²SCAN, and may ionise in a larger cell. Its form lies over another that a wider search found at its site. Its form is of a sort that in HSE06 is almost never as stable as charge +1, except in Ga-rich films with no In.", "r²SCAN": 3.37, "LAK": 3.11, "HSE06": 3.57}, {"member": "cell 5, site 148, O 107 (In3)", "note": "Its form is shallow in r²SCAN, and may ionise in a larger cell. Its form is of a sort that in HSE06 is almost never as stable as charge +1, except in Ga-rich films with no In.", "r²SCAN": 4.42, "LAK": 4.07, "HSE06": 4.67}, {"member": "cell 5, site 76, O 94 (InGaZn)", "note": "Its form is shallow in r²SCAN, and may ionise in a larger cell. Its form is of a sort that in HSE06 is almost never as stable as charge +1, except in Ga-rich films with no In.", "r²SCAN": 5.49, "LAK": 5.25, "HSE06": 5.69}, {"member": "cell 6, site 120, O 90 (Zn5)", "note": "Its form is shallow in r²SCAN, and may ionise in a larger cell. Its form is of a sort that in HSE06 is almost never as stable as charge +1, except in Ga-rich films with no In.", "r²SCAN": 1.77, "LAK": 1.7, "HSE06": 1.86}, {"member": "cell 6, site 130, O 137 (In2Zn2)", "note": "Its form lies over another that a wider search found at its site. Its form is of a sort that in HSE06 is almost never as stable as charge +1, except in Ga-rich films with no In.", "r²SCAN": 2.18, "LAK": 2.07, "HSE06": 2.35}, {"member": "cell 6, site 130, from a later search, O 101 (Zn4)", "note": "Its form is shallow in r²SCAN, and may ionise in a larger cell. Its form lies over another that a wider search found at its site. Its form is of a sort that in HSE06 is almost never as stable as charge +1, except in Ga-rich films with no In.", "r²SCAN": 1.76, "LAK": 1.67, "HSE06": 1.78}, {"member": "cell 7, site 100, O 160 (InZn2)", "note": "Its form lies over another that a wider search found at its site. Its form is of a sort that in HSE06 is almost never as stable as charge +1, except in Ga-rich films with no In.", "r²SCAN": 2.88, "LAK": 2.69, "HSE06": 3.07}, {"member": "cell 7, site 101, O 84 (InGaZn2)", "note": "Its form is shallow in r²SCAN, and may ionise in a larger cell. Its form lies over another that a wider search found at its site. Its form is of a sort that in HSE06 is almost never as stable as charge +1, except in Ga-rich films with no In.", "r²SCAN": 2.06, "LAK": 2.01, "HSE06": 2.08}, {"member": "cell 7, site 101, from a later search, O 152 (InZn2)", "note": "Its form is shallow in r²SCAN, and may ionise in a larger cell. Its form lies over another that a wider search found at its site. Its form is of a sort that in HSE06 is almost never as stable as charge +1, except in Ga-rich films with no In.", "r²SCAN": 4.37, "LAK": 4.19, "HSE06": 4.48}, {"member": "cell 7, site 121, O 135 (GaZn3)", "note": "Its form is shallow in r²SCAN, and may ionise in a larger cell. Its form lies over another that a wider search found at its site. Its form is of a sort that in HSE06 is almost never as stable as charge +1, except in Ga-rich films with no In.", "r²SCAN": 1.8, "LAK": 1.75, "HSE06": 1.77}], "agreement": {"margin": 0.02, "all methods": {"on_each_member's_sign": {"agree": 28, "disagree": 0}, "on_each_pair's_order": {"agree": 355, "disagree": 15, "too_close_to_tell": 8}}, "LAK against r²SCAN": {"on_each_member's_sign": {"agree": 28, "disagree": 0}, "on_each_pair's_order": {"agree": 360, "disagree": 6, "too_close_to_tell": 12}, "mean_difference": -0.166, "mean_absolute_difference_as_percent_of_the_mean_size": 5.2, "mean_absolute_difference_in_changes_between_members_as_percent_of_their_mean_size": 8.1}, "HSE06 against r²SCAN": {"on_each_member's_sign": {"agree": 28, "disagree": 0}, "on_each_pair's_order": {"agree": 364, "disagree": 6, "too_close_to_tell": 8}, "mean_difference": 0.132, "mean_absolute_difference_as_percent_of_the_mean_size": 4.3, "mean_absolute_difference_in_changes_between_members_as_percent_of_their_mean_size": 7.3}}}, {"quantity": "the size of ⁶⁷Zn's C_Q at a metal with a share of the trapped electrons at charge −1 (with two electrons trapped on metals), in MHz", "methods_and_checks": ["Plane-wave PAW DFT in VASP 6.6.1, with the potentials In_d, Ga_d_GW, Zn, O and H, at 450 eV, in a periodic amorphous cell of about 72 metal atoms, made self-consistent at the one k-point (¼, ¼, ¼). Each run begins with a rough one in PBEsol, which in a charged cell gives a BRMIX warning, as it starts from neutral atoms. Every run is a single point at a structure that r²SCAN relaxed in our DFT code, in a cell that a learned potential had quenched. A defect's structure is a minimum from a search about one site. It needn't be the lowest there, nor its charge the stable one. The cell has one defect for about 100 O, and a uniform background cancels any charge. Its O are matched to the perfect film's by the least movement, which also names any vacant site, and a distance from the defect is from the nearest of that site and its H. r²SCAN and LAK are meta-GGAs, and HSE06 is a screened hybrid. A quadrupole coupling, as NMR sees it, is C_Q = eQV_zz/h, where V_zz is the largest principal value in size of the electric field gradient at the nucleus, with the atoms at rest and no spin. η is that tensor's asymmetry, from 0 to 1, and near 1 the sign of C_Q means little. Q is 2.85783 for ²H, −25.58 for ¹⁷O, 772 for ¹¹⁵In, 107 for ⁷¹Ga and 122 for ⁶⁷Zn, in mb (Pyykkö, Mol. Phys. 116, 1328, 2018), the last good to 8%. The cores are frozen, so their polarisation is left out. The atoms described are any H, any hydroxyl's O, the nearest metal to any H on metal and, where electrons are trapped, the nearby metal or pair of metals whose spheres gain most s electrons in r²SCAN. Beside an H, those must also match the metals that hold the electrons in our DFT code. If that leaves no O or no metal, the most changed one is added, which is that within 4 Å whose 1s level the defect moves most, up or down. In, Ga and Zn count as bonded to O within 2.65, 2.35 and 2.5 Å, and to H within 2.45, 2.2 and 2.25, and H to O within 1.3. Against PySCF's r²SCAN with all electrons in 11 small molecules, the gradients at In, Ga and Zn were on average 10 to 12% too small with the usual potentials, and 2 to 4% with semicore ones, which free the next s and p shells. With either they were about 4% too small at O, and 3% too large at H. In four cells of amorphous InGaZnO₄, semicore potentials raised In's by 10%, Ga's by 9% and Zn's by 4%. No value here is corrected for that. In five defects' cells with the usual potentials, a cutoff of 600 eV or four k-points moved an element's in r²SCAN by under 1% on average. No larger cell was tried, and no second code has repeated a film. Against seven measured couplings of Zn, Ga and O in crystalline oxides and hydroxides, r²SCAN's median miss was 20%, which misses our bar of 15%, LAK's 20% and HSE06's 18%. r²SCAN's were 20 to 26% too small at three Ga, 43% at the one Zn, and up to 17% too large at three O. With semicore potentials, which we tried afterwards, its median miss was 18%. We found none at In or H, or in a film."], "members": [{"member": "cell 1, site 137, Zn 53 (3 O)", "note": "Its form is shallow in r²SCAN, and may ionise in a larger cell. Its form is of a sort that in HSE06 is almost never as stable as charge +1, except in Ga-rich films with no In.", "r²SCAN": 17.0, "LAK": 17.7, "HSE06": 18.0}, {"member": "cell 1, site 137, Zn 70 (3 O and 1 H)", "note": "Its form is shallow in r²SCAN, and may ionise in a larger cell. Its form is of a sort that in HSE06 is almost never as stable as charge +1, except in Ga-rich films with no In.", "r²SCAN": 9.9, "LAK": 10.9, "HSE06": 10.4}, {"member": "cell 2, site 109, from a later search, Zn 68 (3 O)", "note": "Its form is shallow in r²SCAN, and may ionise in a larger cell. Its form lies over another that a wider search found at its site. Its form is of a sort that in HSE06 is almost never as stable as charge +1, except in Ga-rich films with no In.", "r²SCAN": 17.0, "LAK": 16.7, "HSE06": 17.3}, {"member": "cell 2, site 133, Zn 51 (3 O)", "note": "Its form is shallow in r²SCAN, and may ionise in a larger cell. Its form lies over another that a wider search found at its site. Its form is of a sort that in HSE06 is almost never as stable as charge +1, except in Ga-rich films with no In.", "r²SCAN": 13.1, "LAK": 12.8, "HSE06": 12.8}, {"member": "cell 3, site 73, from a later search, Zn 60 (3 O)", "note": "Its form is shallow in r²SCAN, and may ionise in a larger cell. Its form is of a sort that in HSE06 is almost never as stable as charge +1, except in Ga-rich films with no In.", "r²SCAN": 32.9, "LAK": 34.1, "HSE06": 34.3}, {"member": "cell 4, site 151, Zn 46 (3 O)", "note": "Its form is shallow in r²SCAN, and may ionise in a larger cell. Its form is of a sort that in HSE06 is almost never as stable as charge +1, except in Ga-rich films with no In.", "r²SCAN": 7.9, "LAK": 7.7, "HSE06": 7.8}, {"member": "cell 4, site 81, Zn 37 (3 O)", "note": "Its form is shallow in r²SCAN, and may ionise in a larger cell. Its form lies over another that a wider search found at its site. Its form is of a sort that in HSE06 is almost never as stable as charge +1, except in Ga-rich films with no In.", "r²SCAN": 19.0, "LAK": 19.6, "HSE06": 19.7}, {"member": "cell 6, site 130, from a later search, Zn 56 (3 O)", "note": "Its form is shallow in r²SCAN, and may ionise in a larger cell. Its form lies over another that a wider search found at its site. Its form is of a sort that in HSE06 is almost never as stable as charge +1, except in Ga-rich films with no In.", "r²SCAN": 33.5, "LAK": 34.3, "HSE06": 34.6}, {"member": "cell 6, site 130, from a later search, Zn 68 (3 O)", "note": "Its form is shallow in r²SCAN, and may ionise in a larger cell. Its form lies over another that a wider search found at its site. Its form is of a sort that in HSE06 is almost never as stable as charge +1, except in Ga-rich films with no In.", "r²SCAN": 23.1, "LAK": 24.0, "HSE06": 24.3}, {"member": "cell 7, site 100, Zn 39 (3 O)", "note": "Its form lies over another that a wider search found at its site. Its form is of a sort that in HSE06 is almost never as stable as charge +1, except in Ga-rich films with no In.", "r²SCAN": 10.0, "LAK": 10.6, "HSE06": 10.6}, {"member": "cell 7, site 101, Zn 40 (3 O)", "note": "Its form is shallow in r²SCAN, and may ionise in a larger cell. Its form lies over another that a wider search found at its site. Its form is of a sort that in HSE06 is almost never as stable as charge +1, except in Ga-rich films with no In.", "r²SCAN": 14.8, "LAK": 15.9, "HSE06": 16.2}], "agreement": {"margin": 0.2, "all methods": {"on_each_member's_sign": {"agree": 11, "disagree": 0}, "on_each_pair's_order": {"agree": 52, "disagree": 0, "too_close_to_tell": 3}}, "LAK against r²SCAN": {"on_each_member's_sign": {"agree": 11, "disagree": 0}, "on_each_pair's_order": {"agree": 52, "disagree": 0, "too_close_to_tell": 3}, "mean_difference": 0.555, "mean_absolute_difference_as_percent_of_the_mean_size": 3.9, "mean_absolute_difference_in_changes_between_members_as_percent_of_their_mean_size": 6.4}, "HSE06 against r²SCAN": {"on_each_member's_sign": {"agree": 11, "disagree": 0}, "on_each_pair's_order": {"agree": 53, "disagree": 0, "too_close_to_tell": 2}, "mean_difference": 0.709, "mean_absolute_difference_as_percent_of_the_mean_size": 4.3, "mean_absolute_difference_in_changes_between_members_as_percent_of_their_mean_size": 6.9}}}, {"quantity": "the size of ⁶⁷Zn's C_Q at the nearest metal to an H on metal at charge +1, in MHz", "methods_and_checks": ["Plane-wave PAW DFT in VASP 6.6.1, with the potentials In_d, Ga_d_GW, Zn, O and H, at 450 eV, in a periodic amorphous cell of about 72 metal atoms, made self-consistent at the one k-point (¼, ¼, ¼). Each run begins with a rough one in PBEsol, which in a charged cell gives a BRMIX warning, as it starts from neutral atoms. Every run is a single point at a structure that r²SCAN relaxed in our DFT code, in a cell that a learned potential had quenched. A defect's structure is a minimum from a search about one site. It needn't be the lowest there, nor its charge the stable one. The cell has one defect for about 100 O, and a uniform background cancels any charge. Its O are matched to the perfect film's by the least movement, which also names any vacant site, and a distance from the defect is from the nearest of that site and its H. r²SCAN and LAK are meta-GGAs, and HSE06 is a screened hybrid. A quadrupole coupling, as NMR sees it, is C_Q = eQV_zz/h, where V_zz is the largest principal value in size of the electric field gradient at the nucleus, with the atoms at rest and no spin. η is that tensor's asymmetry, from 0 to 1, and near 1 the sign of C_Q means little. Q is 2.85783 for ²H, −25.58 for ¹⁷O, 772 for ¹¹⁵In, 107 for ⁷¹Ga and 122 for ⁶⁷Zn, in mb (Pyykkö, Mol. Phys. 116, 1328, 2018), the last good to 8%. The cores are frozen, so their polarisation is left out. The atoms described are any H, any hydroxyl's O, the nearest metal to any H on metal and, where electrons are trapped, the nearby metal or pair of metals whose spheres gain most s electrons in r²SCAN. Beside an H, those must also match the metals that hold the electrons in our DFT code. If that leaves no O or no metal, the most changed one is added, which is that within 4 Å whose 1s level the defect moves most, up or down. In, Ga and Zn count as bonded to O within 2.65, 2.35 and 2.5 Å, and to H within 2.45, 2.2 and 2.25, and H to O within 1.3. Against PySCF's r²SCAN with all electrons in 11 small molecules, the gradients at In, Ga and Zn were on average 10 to 12% too small with the usual potentials, and 2 to 4% with semicore ones, which free the next s and p shells. With either they were about 4% too small at O, and 3% too large at H. In four cells of amorphous InGaZnO₄, semicore potentials raised In's by 10%, Ga's by 9% and Zn's by 4%. No value here is corrected for that. In five defects' cells with the usual potentials, a cutoff of 600 eV or four k-points moved an element's in r²SCAN by under 1% on average. No larger cell was tried, and no second code has repeated a film. Against seven measured couplings of Zn, Ga and O in crystalline oxides and hydroxides, r²SCAN's median miss was 20%, which misses our bar of 15%, LAK's 20% and HSE06's 18%. r²SCAN's were 20 to 26% too small at three Ga, 43% at the one Zn, and up to 17% too large at three O. With semicore potentials, which we tried afterwards, its median miss was 18%. We found none at In or H, or in a film."], "members": [{"member": "cell 1, site 137, Zn 70 (4 O and 1 H)", "r²SCAN": 17.7, "LAK": 18.0, "HSE06": 18.2}, {"member": "cell 2, site 109, Zn 42 (3 O and 1 H)", "note": "Its form leaves a lasting rearrangement of the film.", "r²SCAN": 20.4, "LAK": 20.6, "HSE06": 21.3}, {"member": "cell 2, site 133, Zn 40 (3 O and 1 H)", "r²SCAN": 17.1, "LAK": 17.2, "HSE06": 17.3}, {"member": "cell 4, site 81, Zn 62 (3 O and 1 H)", "r²SCAN": 12.5, "LAK": 12.8, "HSE06": 13.0}, {"member": "cell 5, site 76, Zn 65 (3 O and 1 H)", "r²SCAN": 12.6, "LAK": 12.8, "HSE06": 13.0}, {"member": "cell 6, site 120, Zn 37 (3 O and 1 H)", "r²SCAN": 25.6, "LAK": 25.8, "HSE06": 26.2}, {"member": "cell 6, site 130, Zn 68 (3 O and 1 H)", "note": "Its form leaves a lasting rearrangement of the film.", "r²SCAN": 10.3, "LAK": 10.4, "HSE06": 10.7}, {"member": "cell 7, site 100, Zn 48 (3 O and 1 H)", "r²SCAN": 18.0, "LAK": 18.2, "HSE06": 18.6}], "agreement": {"margin": 0.2, "all methods": {"on_each_member's_sign": {"agree": 8, "disagree": 0}, "on_each_pair's_order": {"agree": 26, "disagree": 0, "too_close_to_tell": 2}}, "LAK against r²SCAN": {"on_each_member's_sign": {"agree": 8, "disagree": 0}, "on_each_pair's_order": {"agree": 26, "disagree": 0, "too_close_to_tell": 2}, "mean_difference": 0.2, "mean_absolute_difference_as_percent_of_the_mean_size": 1.2, "mean_absolute_difference_in_changes_between_members_as_percent_of_their_mean_size": 1.5}, "HSE06 against r²SCAN": {"on_each_member's_sign": {"agree": 8, "disagree": 0}, "on_each_pair's_order": {"agree": 27, "disagree": 0, "too_close_to_tell": 1}, "mean_difference": 0.512, "mean_absolute_difference_as_percent_of_the_mean_size": 3.1, "mean_absolute_difference_in_changes_between_members_as_percent_of_their_mean_size": 4.0}}}, {"quantity": "the size of ⁷¹Ga's C_Q at the nearest metal to an H on metal at charge −1 (with two electrons trapped on metals), in MHz", "methods_and_checks": ["Plane-wave PAW DFT in VASP 6.6.1, with the potentials In_d, Ga_d_GW, Zn, O and H, at 450 eV, in a periodic amorphous cell of about 72 metal atoms, made self-consistent at the one k-point (¼, ¼, ¼). Each run begins with a rough one in PBEsol, which in a charged cell gives a BRMIX warning, as it starts from neutral atoms. Every run is a single point at a structure that r²SCAN relaxed in our DFT code, in a cell that a learned potential had quenched. A defect's structure is a minimum from a search about one site. It needn't be the lowest there, nor its charge the stable one. The cell has one defect for about 100 O, and a uniform background cancels any charge. Its O are matched to the perfect film's by the least movement, which also names any vacant site, and a distance from the defect is from the nearest of that site and its H. r²SCAN and LAK are meta-GGAs, and HSE06 is a screened hybrid. A quadrupole coupling, as NMR sees it, is C_Q = eQV_zz/h, where V_zz is the largest principal value in size of the electric field gradient at the nucleus, with the atoms at rest and no spin. η is that tensor's asymmetry, from 0 to 1, and near 1 the sign of C_Q means little. Q is 2.85783 for ²H, −25.58 for ¹⁷O, 772 for ¹¹⁵In, 107 for ⁷¹Ga and 122 for ⁶⁷Zn, in mb (Pyykkö, Mol. Phys. 116, 1328, 2018), the last good to 8%. The cores are frozen, so their polarisation is left out. The atoms described are any H, any hydroxyl's O, the nearest metal to any H on metal and, where electrons are trapped, the nearby metal or pair of metals whose spheres gain most s electrons in r²SCAN. Beside an H, those must also match the metals that hold the electrons in our DFT code. If that leaves no O or no metal, the most changed one is added, which is that within 4 Å whose 1s level the defect moves most, up or down. In, Ga and Zn count as bonded to O within 2.65, 2.35 and 2.5 Å, and to H within 2.45, 2.2 and 2.25, and H to O within 1.3. Against PySCF's r²SCAN with all electrons in 11 small molecules, the gradients at In, Ga and Zn were on average 10 to 12% too small with the usual potentials, and 2 to 4% with semicore ones, which free the next s and p shells. With either they were about 4% too small at O, and 3% too large at H. In four cells of amorphous InGaZnO₄, semicore potentials raised In's by 10%, Ga's by 9% and Zn's by 4%. No value here is corrected for that. In five defects' cells with the usual potentials, a cutoff of 600 eV or four k-points moved an element's in r²SCAN by under 1% on average. No larger cell was tried, and no second code has repeated a film. Against seven measured couplings of Zn, Ga and O in crystalline oxides and hydroxides, r²SCAN's median miss was 20%, which misses our bar of 15%, LAK's 20% and HSE06's 18%. r²SCAN's were 20 to 26% too small at three Ga, 43% at the one Zn, and up to 17% too large at three O. With semicore potentials, which we tried afterwards, its median miss was 18%. We found none at In or H, or in a film."], "members": [{"member": "cell 1, site 138, Ga 30 (3 O and 1 H)", "note": "Its form is shallow in r²SCAN, and may ionise in a larger cell. Its form leaves a lasting rearrangement of the film. Its form lies over another that a wider search found at its site. Its form is of a sort that in HSE06 is almost never as stable as charge +1, except in Ga-rich films with no In.", "r²SCAN": 17.8, "LAK": 17.7, "HSE06": 18.7}, {"member": "cell 2, site 109, Ga 31 (3 O and 1 H)", "note": "Its form is shallow in r²SCAN, and may ionise in a larger cell. Its form lies over another that a wider search found at its site. Its form is of a sort that in HSE06 is almost never as stable as charge +1, except in Ga-rich films with no In.", "r²SCAN": 25.8, "LAK": 25.7, "HSE06": 27.4}, {"member": "cell 3, site 73, Ga 33 (3 O and 1 H)", "note": "Its form lies over another that a wider search found at its site. Its form is of a sort that in HSE06 is almost never as stable as charge +1, except in Ga-rich films with no In. Its form relaxes to another structure in HSE06.", "r²SCAN": 17.6, "LAK": 17.4, "HSE06": 17.9}, {"member": "cell 4, site 151, Ga 30 (3 O and 1 H)", "note": "Its form is shallow in r²SCAN, and may ionise in a larger cell. Its form is of a sort that in HSE06 is almost never as stable as charge +1, except in Ga-rich films with no In.", "r²SCAN": 15.6, "LAK": 15.3, "HSE06": 15.6}], "agreement": {"margin": 0.2, "all methods": {"on_each_member's_sign": {"agree": 4, "disagree": 0}, "on_each_pair's_order": {"agree": 5, "disagree": 0, "too_close_to_tell": 1}}, "LAK against r²SCAN": {"on_each_member's_sign": {"agree": 4, "disagree": 0}, "on_each_pair's_order": {"agree": 5, "disagree": 0, "too_close_to_tell": 1}, "mean_difference": -0.175, "mean_absolute_difference_as_percent_of_the_mean_size": 0.9, "mean_absolute_difference_in_changes_between_members_as_percent_of_their_mean_size": 2.3}, "HSE06 against r²SCAN": {"on_each_member's_sign": {"agree": 4, "disagree": 0}, "on_each_pair's_order": {"agree": 5, "disagree": 0, "too_close_to_tell": 1}, "mean_difference": 0.7, "mean_absolute_difference_as_percent_of_the_mean_size": 3.6, "mean_absolute_difference_in_changes_between_members_as_percent_of_their_mean_size": 17.5}}}, {"quantity": "the size of ⁷¹Ga's C_Q at the nearest metal to an H on metal at charge +1, in MHz", "methods_and_checks": ["Plane-wave PAW DFT in VASP 6.6.1, with the potentials In_d, Ga_d_GW, Zn, O and H, at 450 eV, in a periodic amorphous cell of about 72 metal atoms, made self-consistent at the one k-point (¼, ¼, ¼). Each run begins with a rough one in PBEsol, which in a charged cell gives a BRMIX warning, as it starts from neutral atoms. Every run is a single point at a structure that r²SCAN relaxed in our DFT code, in a cell that a learned potential had quenched. A defect's structure is a minimum from a search about one site. It needn't be the lowest there, nor its charge the stable one. The cell has one defect for about 100 O, and a uniform background cancels any charge. Its O are matched to the perfect film's by the least movement, which also names any vacant site, and a distance from the defect is from the nearest of that site and its H. r²SCAN and LAK are meta-GGAs, and HSE06 is a screened hybrid. A quadrupole coupling, as NMR sees it, is C_Q = eQV_zz/h, where V_zz is the largest principal value in size of the electric field gradient at the nucleus, with the atoms at rest and no spin. η is that tensor's asymmetry, from 0 to 1, and near 1 the sign of C_Q means little. Q is 2.85783 for ²H, −25.58 for ¹⁷O, 772 for ¹¹⁵In, 107 for ⁷¹Ga and 122 for ⁶⁷Zn, in mb (Pyykkö, Mol. Phys. 116, 1328, 2018), the last good to 8%. The cores are frozen, so their polarisation is left out. The atoms described are any H, any hydroxyl's O, the nearest metal to any H on metal and, where electrons are trapped, the nearby metal or pair of metals whose spheres gain most s electrons in r²SCAN. Beside an H, those must also match the metals that hold the electrons in our DFT code. If that leaves no O or no metal, the most changed one is added, which is that within 4 Å whose 1s level the defect moves most, up or down. In, Ga and Zn count as bonded to O within 2.65, 2.35 and 2.5 Å, and to H within 2.45, 2.2 and 2.25, and H to O within 1.3. Against PySCF's r²SCAN with all electrons in 11 small molecules, the gradients at In, Ga and Zn were on average 10 to 12% too small with the usual potentials, and 2 to 4% with semicore ones, which free the next s and p shells. With either they were about 4% too small at O, and 3% too large at H. In four cells of amorphous InGaZnO₄, semicore potentials raised In's by 10%, Ga's by 9% and Zn's by 4%. No value here is corrected for that. In five defects' cells with the usual potentials, a cutoff of 600 eV or four k-points moved an element's in r²SCAN by under 1% on average. No larger cell was tried, and no second code has repeated a film. Against seven measured couplings of Zn, Ga and O in crystalline oxides and hydroxides, r²SCAN's median miss was 20%, which misses our bar of 15%, LAK's 20% and HSE06's 18%. r²SCAN's were 20 to 26% too small at three Ga, 43% at the one Zn, and up to 17% too large at three O. With semicore potentials, which we tried afterwards, its median miss was 18%. We found none at In or H, or in a film."], "members": [{"member": "cell 1, site 138, Ga 30 (3 O and 1 H)", "r²SCAN": 16.5, "LAK": 16.5, "HSE06": 17.5}, {"member": "cell 3, site 73, Ga 33 (3 O and 1 H)", "r²SCAN": 13.5, "LAK": 13.4, "HSE06": 13.9}, {"member": "cell 4, site 115, Ga 32 (4 O and 1 H)", "r²SCAN": 15.5, "LAK": 15.4, "HSE06": 16.3}, {"member": "cell 4, site 151, Ga 30 (3 O and 1 H)", "r²SCAN": 13.9, "LAK": 13.7, "HSE06": 14.7}, {"member": "cell 5, site 123, Ga 32 (3 O and 1 H)", "r²SCAN": 18.1, "LAK": 18.1, "HSE06": 18.9}, {"member": "cell 7, site 121, Ga 32 (3 O and 1 H)", "r²SCAN": 20.4, "LAK": 20.2, "HSE06": 20.8}], "agreement": {"margin": 0.2, "all methods": {"on_each_member's_sign": {"agree": 6, "disagree": 0}, "on_each_pair's_order": {"agree": 15, "disagree": 0}}, "LAK against r²SCAN": {"on_each_member's_sign": {"agree": 6, "disagree": 0}, "on_each_pair's_order": {"agree": 15, "disagree": 0}, "mean_difference": -0.1, "mean_absolute_difference_as_percent_of_the_mean_size": 0.6, "mean_absolute_difference_in_changes_between_members_as_percent_of_their_mean_size": 3.3}, "HSE06 against r²SCAN": {"on_each_member's_sign": {"agree": 6, "disagree": 0}, "on_each_pair's_order": {"agree": 15, "disagree": 0}, "mean_difference": 0.7, "mean_absolute_difference_as_percent_of_the_mean_size": 4.3, "mean_absolute_difference_in_changes_between_members_as_percent_of_their_mean_size": 8.7}}}, {"quantity": "the size of ¹¹⁵In's C_Q at a metal with a share of the trapped electrons at charge −1 (with two electrons trapped on metals), in MHz", "methods_and_checks": ["Plane-wave PAW DFT in VASP 6.6.1, with the potentials In_d, Ga_d_GW, Zn, O and H, at 450 eV, in a periodic amorphous cell of about 72 metal atoms, made self-consistent at the one k-point (¼, ¼, ¼). Each run begins with a rough one in PBEsol, which in a charged cell gives a BRMIX warning, as it starts from neutral atoms. Every run is a single point at a structure that r²SCAN relaxed in our DFT code, in a cell that a learned potential had quenched. A defect's structure is a minimum from a search about one site. It needn't be the lowest there, nor its charge the stable one. The cell has one defect for about 100 O, and a uniform background cancels any charge. Its O are matched to the perfect film's by the least movement, which also names any vacant site, and a distance from the defect is from the nearest of that site and its H. r²SCAN and LAK are meta-GGAs, and HSE06 is a screened hybrid. A quadrupole coupling, as NMR sees it, is C_Q = eQV_zz/h, where V_zz is the largest principal value in size of the electric field gradient at the nucleus, with the atoms at rest and no spin. η is that tensor's asymmetry, from 0 to 1, and near 1 the sign of C_Q means little. Q is 2.85783 for ²H, −25.58 for ¹⁷O, 772 for ¹¹⁵In, 107 for ⁷¹Ga and 122 for ⁶⁷Zn, in mb (Pyykkö, Mol. Phys. 116, 1328, 2018), the last good to 8%. The cores are frozen, so their polarisation is left out. The atoms described are any H, any hydroxyl's O, the nearest metal to any H on metal and, where electrons are trapped, the nearby metal or pair of metals whose spheres gain most s electrons in r²SCAN. Beside an H, those must also match the metals that hold the electrons in our DFT code. If that leaves no O or no metal, the most changed one is added, which is that within 4 Å whose 1s level the defect moves most, up or down. In, Ga and Zn count as bonded to O within 2.65, 2.35 and 2.5 Å, and to H within 2.45, 2.2 and 2.25, and H to O within 1.3. Against PySCF's r²SCAN with all electrons in 11 small molecules, the gradients at In, Ga and Zn were on average 10 to 12% too small with the usual potentials, and 2 to 4% with semicore ones, which free the next s and p shells. With either they were about 4% too small at O, and 3% too large at H. In four cells of amorphous InGaZnO₄, semicore potentials raised In's by 10%, Ga's by 9% and Zn's by 4%. No value here is corrected for that. In five defects' cells with the usual potentials, a cutoff of 600 eV or four k-points moved an element's in r²SCAN by under 1% on average. No larger cell was tried, and no second code has repeated a film. Against seven measured couplings of Zn, Ga and O in crystalline oxides and hydroxides, r²SCAN's median miss was 20%, which misses our bar of 15%, LAK's 20% and HSE06's 18%. r²SCAN's were 20 to 26% too small at three Ga, 43% at the one Zn, and up to 17% too large at three O. With semicore potentials, which we tried afterwards, its median miss was 18%. We found none at In or H, or in a film."], "members": [{"member": "cell 1, site 138, In 1 (3 O)", "note": "Its form is shallow in r²SCAN, and may ionise in a larger cell. Its form leaves a lasting rearrangement of the film. Its form lies over another that a wider search found at its site. Its form is of a sort that in HSE06 is almost never as stable as charge +1, except in Ga-rich films with no In.", "r²SCAN": 237.0, "LAK": 244.0, "HSE06": 255.0}, {"member": "cell 1, site 149, In 25 (4 O)", "note": "Its form is shallow in r²SCAN, and may ionise in a larger cell. Its form leaves a lasting rearrangement of the film. Its form lies over another that a wider search found at its site. Its form is of a sort that in HSE06 is almost never as stable as charge +1, except in Ga-rich films with no In.", "r²SCAN": 218.0, "LAK": 230.0, "HSE06": 231.0}, {"member": "cell 1, site 149, In 5 (5 O)", "note": "Its form is shallow in r²SCAN, and may ionise in a larger cell. Its form leaves a lasting rearrangement of the film. Its form lies over another that a wider search found at its site. Its form is of a sort that in HSE06 is almost never as stable as charge +1, except in Ga-rich films with no In.", "r²SCAN": 88.0, "LAK": 96.0, "HSE06": 94.0}, {"member": "cell 2, site 109, In 17 (4 O)", "note": "Its form is shallow in r²SCAN, and may ionise in a larger cell. Its form lies over another that a wider search found at its site. Its form is of a sort that in HSE06 is almost never as stable as charge +1, except in Ga-rich films with no In.", "r²SCAN": 132.0, "LAK": 128.0, "HSE06": 132.0}, {"member": "cell 2, site 109, from a later search, In 29 (5 O)", "note": "Its form is shallow in r²SCAN, and may ionise in a larger cell. Its form lies over another that a wider search found at its site. Its form is of a sort that in HSE06 is almost never as stable as charge +1, except in Ga-rich films with no In.", "r²SCAN": 197.0, "LAK": 207.0, "HSE06": 214.0}, {"member": "cell 2, site 133, In 7 (3 O)", "note": "Its form is shallow in r²SCAN, and may ionise in a larger cell. Its form lies over another that a wider search found at its site. Its form is of a sort that in HSE06 is almost never as stable as charge +1, except in Ga-rich films with no In.", "r²SCAN": 336.0, "LAK": 348.0, "HSE06": 358.0}, {"member": "cell 2, site 133, from a later search, In 11 (4 O)", "note": "Its form is of a sort that in HSE06 is almost never as stable as charge +1, except in Ga-rich films with no In. Its form relaxes to another structure in HSE06.", "r²SCAN": 233.0, "LAK": 239.0, "HSE06": 245.0}, {"member": "cell 2, site 145, In 20 (4 O)", "note": "Its form is shallow in r²SCAN, and may ionise in a larger cell. Its form leaves a lasting rearrangement of the film. Its form lies over another that a wider search found at its site. Its form is of a sort that in HSE06 is almost never as stable as charge +1, except in Ga-rich films with no In.", "r²SCAN": 265.0, "LAK": 263.0, "HSE06": 281.0}, {"member": "cell 2, site 145, In 23 (3 O and 1 H)", "note": "Its form is shallow in r²SCAN, and may ionise in a larger cell. Its form leaves a lasting rearrangement of the film. Its form lies over another that a wider search found at its site. Its form is of a sort that in HSE06 is almost never as stable as charge +1, except in Ga-rich films with no In.", "r²SCAN": 372.0, "LAK": 382.0, "HSE06": 392.0}, {"member": "cell 3, site 73, In 11 (3 O)", "note": "Its form lies over another that a wider search found at its site. Its form is of a sort that in HSE06 is almost never as stable as charge +1, except in Ga-rich films with no In. Its form relaxes to another structure in HSE06.", "r²SCAN": 257.0, "LAK": 272.0, "HSE06": 275.0}, {"member": "cell 3, site 73, In 3 (4 O)", "note": "Its form lies over another that a wider search found at its site. Its form is of a sort that in HSE06 is almost never as stable as charge +1, except in Ga-rich films with no In. Its form relaxes to another structure in HSE06.", "r²SCAN": 245.0, "LAK": 249.0, "HSE06": 259.0}, {"member": "cell 3, site 79, In 14 (3 O and 1 H)", "note": "Its form leaves a lasting rearrangement of the film. Its form is of a sort that in HSE06 is almost never as stable as charge +1, except in Ga-rich films with no In.", "r²SCAN": 275.0, "LAK": 286.0, "HSE06": 291.0}, {"member": "cell 3, site 79, In 8 (3 O)", "note": "Its form leaves a lasting rearrangement of the film. Its form is of a sort that in HSE06 is almost never as stable as charge +1, except in Ga-rich films with no In.", "r²SCAN": 368.0, "LAK": 378.0, "HSE06": 388.0}, {"member": "cell 3, site 97, In 25 (4 O)", "note": "Its form is shallow in r²SCAN, and may ionise in a larger cell. Its form lies over another that a wider search found at its site. Its form is of a sort that in HSE06 is almost never as stable as charge +1, except in Ga-rich films with no In.", "r²SCAN": 154.0, "LAK": 157.0, "HSE06": 164.0}, {"member": "cell 3, site 97, from a later search, In 11 (4 O)", "note": "Its form is shallow in r²SCAN, and may ionise in a larger cell. Its form is of a sort that in HSE06 is almost never as stable as charge +1, except in Ga-rich films with no In.", "r²SCAN": 335.0, "LAK": 350.0, "HSE06": 360.0}, {"member": "cell 3, site 97, from a later search, In 15 (3 O and 1 H)", "note": "Its form is shallow in r²SCAN, and may ionise in a larger cell. Its form is of a sort that in HSE06 is almost never as stable as charge +1, except in Ga-rich films with no In.", "r²SCAN": 149.0, "LAK": 142.0, "HSE06": 147.0}, {"member": "cell 4, site 151, In 29 (3 O and 1 H)", "note": "Its form is shallow in r²SCAN, and may ionise in a larger cell. Its form is of a sort that in HSE06 is almost never as stable as charge +1, except in Ga-rich films with no In.", "r²SCAN": 287.0, "LAK": 296.0, "HSE06": 313.0}, {"member": "cell 4, site 81, In 1 (3 O and 1 H)", "note": "Its form is shallow in r²SCAN, and may ionise in a larger cell. Its form lies over another that a wider search found at its site. Its form is of a sort that in HSE06 is almost never as stable as charge +1, except in Ga-rich films with no In.", "r²SCAN": 253.0, "LAK": 255.0, "HSE06": 272.0}, {"member": "cell 4, site 81, from a later search, In 1 (3 O)", "note": "Its form is shallow in r²SCAN, and may ionise in a larger cell. Its form lies over another that a wider search found at its site. Its form is of a sort that in HSE06 is almost never as stable as charge +1, except in Ga-rich films with no In. Its form relaxes to another structure in HSE06.", "r²SCAN": 190.0, "LAK": 186.0, "HSE06": 196.0}, {"member": "cell 5, site 148, In 19 (3 O)", "note": "Its form is shallow in r²SCAN, and may ionise in a larger cell. Its form is of a sort that in HSE06 is almost never as stable as charge +1, except in Ga-rich films with no In.", "r²SCAN": 338.0, "LAK": 349.0, "HSE06": 361.0}, {"member": "cell 5, site 76, In 20 (4 O)", "note": "Its form is shallow in r²SCAN, and may ionise in a larger cell. Its form is of a sort that in HSE06 is almost never as stable as charge +1, except in Ga-rich films with no In.", "r²SCAN": 268.0, "LAK": 289.0, "HSE06": 297.0}, {"member": "cell 6, site 120, In 10 (4 O)", "note": "Its form is shallow in r²SCAN, and may ionise in a larger cell. Its form is of a sort that in HSE06 is almost never as stable as charge +1, except in Ga-rich films with no In.", "r²SCAN": 269.0, "LAK": 288.0, "HSE06": 288.0}, {"member": "cell 6, site 130, In 15 (4 O)", "note": "Its form lies over another that a wider search found at its site. Its form is of a sort that in HSE06 is almost never as stable as charge +1, except in Ga-rich films with no In.", "r²SCAN": 197.0, "LAK": 205.0, "HSE06": 209.0}, {"member": "cell 6, site 130, In 27 (3 O)", "note": "Its form lies over another that a wider search found at its site. Its form is of a sort that in HSE06 is almost never as stable as charge +1, except in Ga-rich films with no In.", "r²SCAN": 279.0, "LAK": 270.0, "HSE06": 294.0}, {"member": "cell 7, site 100, In 14 (3 O)", "note": "Its form lies over another that a wider search found at its site. Its form is of a sort that in HSE06 is almost never as stable as charge +1, except in Ga-rich films with no In.", "r²SCAN": 561.0, "LAK": 571.0, "HSE06": 594.0}, {"member": "cell 7, site 101, In 19 (4 O)", "note": "Its form is shallow in r²SCAN, and may ionise in a larger cell. Its form lies over another that a wider search found at its site. Its form is of a sort that in HSE06 is almost never as stable as charge +1, except in Ga-rich films with no In.", "r²SCAN": 275.0, "LAK": 278.0, "HSE06": 293.0}, {"member": "cell 7, site 101, from a later search, In 19 (4 O and 1 H)", "note": "Its form is shallow in r²SCAN, and may ionise in a larger cell. Its form lies over another that a wider search found at its site. Its form is of a sort that in HSE06 is almost never as stable as charge +1, except in Ga-rich films with no In.", "r²SCAN": 162.0, "LAK": 168.0, "HSE06": 174.0}, {"member": "cell 7, site 101, from a later search, In 27 (3 O)", "note": "Its form is shallow in r²SCAN, and may ionise in a larger cell. Its form lies over another that a wider search found at its site. Its form is of a sort that in HSE06 is almost never as stable as charge +1, except in Ga-rich films with no In.", "r²SCAN": 375.0, "LAK": 390.0, "HSE06": 398.0}, {"member": "cell 7, site 121, In 9 (3 O)", "note": "Its form is shallow in r²SCAN, and may ionise in a larger cell. Its form lies over another that a wider search found at its site. Its form is of a sort that in HSE06 is almost never as stable as charge +1, except in Ga-rich films with no In.", "r²SCAN": 308.0, "LAK": 309.0, "HSE06": 325.0}], "agreement": {"margin": 2.0, "all methods": {"on_each_member's_sign": {"agree": 29, "disagree": 0}, "on_each_pair's_order": {"agree": 390, "disagree": 8, "too_close_to_tell": 8}}, "LAK against r²SCAN": {"on_each_member's_sign": {"agree": 29, "disagree": 0}, "on_each_pair's_order": {"agree": 390, "disagree": 8, "too_close_to_tell": 8}, "mean_difference": 6.97, "mean_absolute_difference_as_percent_of_the_mean_size": 3.3, "mean_absolute_difference_in_changes_between_members_as_percent_of_their_mean_size": 8.3}, "HSE06 against r²SCAN": {"on_each_member's_sign": {"agree": 29, "disagree": 0}, "on_each_pair's_order": {"agree": 396, "disagree": 3, "too_close_to_tell": 7}, "mean_difference": 16.4, "mean_absolute_difference_as_percent_of_the_mean_size": 6.3, "mean_absolute_difference_in_changes_between_members_as_percent_of_their_mean_size": 8.6}}}, {"quantity": "the size of ⁷¹Ga's C_Q at a metal with a share of the trapped electrons at charge −1 (with two electrons trapped on metals), in MHz", "methods_and_checks": ["Plane-wave PAW DFT in VASP 6.6.1, with the potentials In_d, Ga_d_GW, Zn, O and H, at 450 eV, in a periodic amorphous cell of about 72 metal atoms, made self-consistent at the one k-point (¼, ¼, ¼). Each run begins with a rough one in PBEsol, which in a charged cell gives a BRMIX warning, as it starts from neutral atoms. Every run is a single point at a structure that r²SCAN relaxed in our DFT code, in a cell that a learned potential had quenched. A defect's structure is a minimum from a search about one site. It needn't be the lowest there, nor its charge the stable one. The cell has one defect for about 100 O, and a uniform background cancels any charge. Its O are matched to the perfect film's by the least movement, which also names any vacant site, and a distance from the defect is from the nearest of that site and its H. r²SCAN and LAK are meta-GGAs, and HSE06 is a screened hybrid. A quadrupole coupling, as NMR sees it, is C_Q = eQV_zz/h, where V_zz is the largest principal value in size of the electric field gradient at the nucleus, with the atoms at rest and no spin. η is that tensor's asymmetry, from 0 to 1, and near 1 the sign of C_Q means little. Q is 2.85783 for ²H, −25.58 for ¹⁷O, 772 for ¹¹⁵In, 107 for ⁷¹Ga and 122 for ⁶⁷Zn, in mb (Pyykkö, Mol. Phys. 116, 1328, 2018), the last good to 8%. The cores are frozen, so their polarisation is left out. The atoms described are any H, any hydroxyl's O, the nearest metal to any H on metal and, where electrons are trapped, the nearby metal or pair of metals whose spheres gain most s electrons in r²SCAN. Beside an H, those must also match the metals that hold the electrons in our DFT code. If that leaves no O or no metal, the most changed one is added, which is that within 4 Å whose 1s level the defect moves most, up or down. In, Ga and Zn count as bonded to O within 2.65, 2.35 and 2.5 Å, and to H within 2.45, 2.2 and 2.25, and H to O within 1.3. Against PySCF's r²SCAN with all electrons in 11 small molecules, the gradients at In, Ga and Zn were on average 10 to 12% too small with the usual potentials, and 2 to 4% with semicore ones, which free the next s and p shells. With either they were about 4% too small at O, and 3% too large at H. In four cells of amorphous InGaZnO₄, semicore potentials raised In's by 10%, Ga's by 9% and Zn's by 4%. No value here is corrected for that. In five defects' cells with the usual potentials, a cutoff of 600 eV or four k-points moved an element's in r²SCAN by under 1% on average. No larger cell was tried, and no second code has repeated a film. Against seven measured couplings of Zn, Ga and O in crystalline oxides and hydroxides, r²SCAN's median miss was 20%, which misses our bar of 15%, LAK's 20% and HSE06's 18%. r²SCAN's were 20 to 26% too small at three Ga, 43% at the one Zn, and up to 17% too large at three O. With semicore potentials, which we tried afterwards, its median miss was 18%. We found none at In or H, or in a film."], "members": [{"member": "cell 1, site 138, from a later search, Ga 30 (3 O)", "note": "Its form is shallow in r²SCAN, and may ionise in a larger cell. Its form is of a sort that in HSE06 is almost never as stable as charge +1, except in Ga-rich films with no In.", "r²SCAN": 26.1, "LAK": 27.3, "HSE06": 27.2}, {"member": "cell 3, site 73, from a later search, Ga 33 (3 O)", "note": "Its form is shallow in r²SCAN, and may ionise in a larger cell. Its form is of a sort that in HSE06 is almost never as stable as charge +1, except in Ga-rich films with no In.", "r²SCAN": 22.6, "LAK": 24.2, "HSE06": 24.0}, {"member": "cell 4, site 115, Ga 32 (2 O)", "note": "Its form is shallow in r²SCAN, and may ionise in a larger cell. Its form lies over another that a wider search found at its site. Its form is of a sort that in HSE06 is almost never as stable as charge +1, except in Ga-rich films with no In.", "r²SCAN": 49.0, "LAK": 50.4, "HSE06": 51.0}, {"member": "cell 5, site 123, Ga 32 (3 O)", "note": "Its form is shallow in r²SCAN, and may ionise in a larger cell. Its form lies over another that a wider search found at its site. Its form is of a sort that in HSE06 is almost never as stable as charge +1, except in Ga-rich films with no In.", "r²SCAN": 24.3, "LAK": 25.1, "HSE06": 26.1}, {"member": "cell 7, site 121, Ga 32 (3 O and 1 H)", "note": "Its form is shallow in r²SCAN, and may ionise in a larger cell. Its form lies over another that a wider search found at its site. Its form is of a sort that in HSE06 is almost never as stable as charge +1, except in Ga-rich films with no In.", "r²SCAN": 10.8, "LAK": 12.3, "HSE06": 11.7}], "agreement": {"margin": 0.2, "all methods": {"on_each_member's_sign": {"agree": 5, "disagree": 0}, "on_each_pair's_order": {"agree": 10, "disagree": 0}}, "LAK against r²SCAN": {"on_each_member's_sign": {"agree": 5, "disagree": 0}, "on_each_pair's_order": {"agree": 10, "disagree": 0}, "mean_difference": 1.3, "mean_absolute_difference_as_percent_of_the_mean_size": 4.9, "mean_absolute_difference_in_changes_between_members_as_percent_of_their_mean_size": 2.4}, "HSE06 against r²SCAN": {"on_each_member's_sign": {"agree": 5, "disagree": 0}, "on_each_pair's_order": {"agree": 10, "disagree": 0}, "mean_difference": 1.44, "mean_absolute_difference_as_percent_of_the_mean_size": 5.4, "mean_absolute_difference_in_changes_between_members_as_percent_of_their_mean_size": 3.6}}}, {"quantity": "the size of ⁶⁷Zn's C_Q at the nearest metal to an H on metal at charge −1 (with two electrons trapped on metals), in MHz", "methods_and_checks": ["Plane-wave PAW DFT in VASP 6.6.1, with the potentials In_d, Ga_d_GW, Zn, O and H, at 450 eV, in a periodic amorphous cell of about 72 metal atoms, made self-consistent at the one k-point (¼, ¼, ¼). Each run begins with a rough one in PBEsol, which in a charged cell gives a BRMIX warning, as it starts from neutral atoms. Every run is a single point at a structure that r²SCAN relaxed in our DFT code, in a cell that a learned potential had quenched. A defect's structure is a minimum from a search about one site. It needn't be the lowest there, nor its charge the stable one. The cell has one defect for about 100 O, and a uniform background cancels any charge. Its O are matched to the perfect film's by the least movement, which also names any vacant site, and a distance from the defect is from the nearest of that site and its H. r²SCAN and LAK are meta-GGAs, and HSE06 is a screened hybrid. A quadrupole coupling, as NMR sees it, is C_Q = eQV_zz/h, where V_zz is the largest principal value in size of the electric field gradient at the nucleus, with the atoms at rest and no spin. η is that tensor's asymmetry, from 0 to 1, and near 1 the sign of C_Q means little. Q is 2.85783 for ²H, −25.58 for ¹⁷O, 772 for ¹¹⁵In, 107 for ⁷¹Ga and 122 for ⁶⁷Zn, in mb (Pyykkö, Mol. Phys. 116, 1328, 2018), the last good to 8%. The cores are frozen, so their polarisation is left out. The atoms described are any H, any hydroxyl's O, the nearest metal to any H on metal and, where electrons are trapped, the nearby metal or pair of metals whose spheres gain most s electrons in r²SCAN. Beside an H, those must also match the metals that hold the electrons in our DFT code. If that leaves no O or no metal, the most changed one is added, which is that within 4 Å whose 1s level the defect moves most, up or down. In, Ga and Zn count as bonded to O within 2.65, 2.35 and 2.5 Å, and to H within 2.45, 2.2 and 2.25, and H to O within 1.3. Against PySCF's r²SCAN with all electrons in 11 small molecules, the gradients at In, Ga and Zn were on average 10 to 12% too small with the usual potentials, and 2 to 4% with semicore ones, which free the next s and p shells. With either they were about 4% too small at O, and 3% too large at H. In four cells of amorphous InGaZnO₄, semicore potentials raised In's by 10%, Ga's by 9% and Zn's by 4%. No value here is corrected for that. In five defects' cells with the usual potentials, a cutoff of 600 eV or four k-points moved an element's in r²SCAN by under 1% on average. No larger cell was tried, and no second code has repeated a film. Against seven measured couplings of Zn, Ga and O in crystalline oxides and hydroxides, r²SCAN's median miss was 20%, which misses our bar of 15%, LAK's 20% and HSE06's 18%. r²SCAN's were 20 to 26% too small at three Ga, 43% at the one Zn, and up to 17% too large at three O. With semicore potentials, which we tried afterwards, its median miss was 18%. We found none at In or H, or in a film."], "members": [{"member": "cell 1, site 138, from a later search, Zn 44 (3 O and 1 H)", "note": "Its form is shallow in r²SCAN, and may ionise in a larger cell. Its form is of a sort that in HSE06 is almost never as stable as charge +1, except in Ga-rich films with no In.", "r²SCAN": 16.3, "LAK": 16.8, "HSE06": 17.1}, {"member": "cell 1, site 149, Zn 61 (3 O and 1 H)", "note": "Its form is shallow in r²SCAN, and may ionise in a larger cell. Its form leaves a lasting rearrangement of the film. Its form lies over another that a wider search found at its site. Its form is of a sort that in HSE06 is almost never as stable as charge +1, except in Ga-rich films with no In.", "r²SCAN": 12.0, "LAK": 12.4, "HSE06": 12.5}, {"member": "cell 2, site 109, from a later search, Zn 42 (3 O and 1 H)", "note": "Its form is shallow in r²SCAN, and may ionise in a larger cell. Its form lies over another that a wider search found at its site. Its form is of a sort that in HSE06 is almost never as stable as charge +1, except in Ga-rich films with no In.", "r²SCAN": 7.0, "LAK": 7.0, "HSE06": 6.9}, {"member": "cell 2, site 133, Zn 40 (3 O and 1 H)", "note": "Its form is shallow in r²SCAN, and may ionise in a larger cell. Its form lies over another that a wider search found at its site. Its form is of a sort that in HSE06 is almost never as stable as charge +1, except in Ga-rich films with no In.", "r²SCAN": 19.5, "LAK": 19.5, "HSE06": 20.0}, {"member": "cell 2, site 133, from a later search, Zn 51 (3 O and 1 H)", "note": "Its form is of a sort that in HSE06 is almost never as stable as charge +1, except in Ga-rich films with no In. Its form relaxes to another structure in HSE06.", "r²SCAN": 20.8, "LAK": 21.0, "HSE06": 21.7}, {"member": "cell 3, site 79, Zn 39 (3 O and 1 H)", "note": "Its form leaves a lasting rearrangement of the film. Its form is of a sort that in HSE06 is almost never as stable as charge +1, except in Ga-rich films with no In.", "r²SCAN": 19.5, "LAK": 19.6, "HSE06": 20.4}, {"member": "cell 4, site 81, Zn 62 (3 O and 1 H)", "note": "Its form is shallow in r²SCAN, and may ionise in a larger cell. Its form lies over another that a wider search found at its site. Its form is of a sort that in HSE06 is almost never as stable as charge +1, except in Ga-rich films with no In.", "r²SCAN": 24.1, "LAK": 24.5, "HSE06": 24.9}, {"member": "cell 4, site 81, from a later search, Zn 62 (3 O and 1 H)", "note": "Its form is shallow in r²SCAN, and may ionise in a larger cell. Its form lies over another that a wider search found at its site. Its form is of a sort that in HSE06 is almost never as stable as charge +1, except in Ga-rich films with no In. Its form relaxes to another structure in HSE06.", "r²SCAN": 18.0, "LAK": 18.3, "HSE06": 18.6}, {"member": "cell 5, site 76, Zn 65 (3 O and 1 H)", "note": "Its form is shallow in r²SCAN, and may ionise in a larger cell. Its form is of a sort that in HSE06 is almost never as stable as charge +1, except in Ga-rich films with no In.", "r²SCAN": 11.3, "LAK": 11.4, "HSE06": 11.7}, {"member": "cell 6, site 120, Zn 42 (3 O and 1 H)", "note": "Its form is shallow in r²SCAN, and may ionise in a larger cell. Its form is of a sort that in HSE06 is almost never as stable as charge +1, except in Ga-rich films with no In.", "r²SCAN": 20.0, "LAK": 19.9, "HSE06": 20.1}, {"member": "cell 6, site 130, Zn 56 (3 O and 1 H)", "note": "Its form lies over another that a wider search found at its site. Its form is of a sort that in HSE06 is almost never as stable as charge +1, except in Ga-rich films with no In.", "r²SCAN": 28.7, "LAK": 29.3, "HSE06": 29.5}, {"member": "cell 7, site 100, Zn 48 (3 O and 1 H)", "note": "Its form lies over another that a wider search found at its site. Its form is of a sort that in HSE06 is almost never as stable as charge +1, except in Ga-rich films with no In.", "r²SCAN": 18.9, "LAK": 19.5, "HSE06": 19.6}, {"member": "cell 7, site 101, from a later search, Zn 49 (3 O and 1 H)", "note": "Its form is shallow in r²SCAN, and may ionise in a larger cell. Its form lies over another that a wider search found at its site. Its form is of a sort that in HSE06 is almost never as stable as charge +1, except in Ga-rich films with no In.", "r²SCAN": 25.2, "LAK": 25.4, "HSE06": 26.4}], "agreement": {"margin": 0.2, "all methods": {"on_each_member's_sign": {"agree": 13, "disagree": 0}, "on_each_pair's_order": {"agree": 73, "disagree": 1, "too_close_to_tell": 4}}, "LAK against r²SCAN": {"on_each_member's_sign": {"agree": 13, "disagree": 0}, "on_each_pair's_order": {"agree": 75, "disagree": 0, "too_close_to_tell": 3}, "mean_difference": 0.254, "mean_absolute_difference_as_percent_of_the_mean_size": 1.5, "mean_absolute_difference_in_changes_between_members_as_percent_of_their_mean_size": 4.1}, "HSE06 against r²SCAN": {"on_each_member's_sign": {"agree": 13, "disagree": 0}, "on_each_pair's_order": {"agree": 75, "disagree": 1, "too_close_to_tell": 2}, "mean_difference": 0.623, "mean_absolute_difference_as_percent_of_the_mean_size": 3.4, "mean_absolute_difference_in_changes_between_members_as_percent_of_their_mean_size": 5.8}}}, {"quantity": "the size of ¹¹⁵In's C_Q at the nearest metal to an H on metal at charge +1, in MHz", "methods_and_checks": ["Plane-wave PAW DFT in VASP 6.6.1, with the potentials In_d, Ga_d_GW, Zn, O and H, at 450 eV, in a periodic amorphous cell of about 72 metal atoms, made self-consistent at the one k-point (¼, ¼, ¼). Each run begins with a rough one in PBEsol, which in a charged cell gives a BRMIX warning, as it starts from neutral atoms. Every run is a single point at a structure that r²SCAN relaxed in our DFT code, in a cell that a learned potential had quenched. A defect's structure is a minimum from a search about one site. It needn't be the lowest there, nor its charge the stable one. The cell has one defect for about 100 O, and a uniform background cancels any charge. Its O are matched to the perfect film's by the least movement, which also names any vacant site, and a distance from the defect is from the nearest of that site and its H. r²SCAN and LAK are meta-GGAs, and HSE06 is a screened hybrid. A quadrupole coupling, as NMR sees it, is C_Q = eQV_zz/h, where V_zz is the largest principal value in size of the electric field gradient at the nucleus, with the atoms at rest and no spin. η is that tensor's asymmetry, from 0 to 1, and near 1 the sign of C_Q means little. Q is 2.85783 for ²H, −25.58 for ¹⁷O, 772 for ¹¹⁵In, 107 for ⁷¹Ga and 122 for ⁶⁷Zn, in mb (Pyykkö, Mol. Phys. 116, 1328, 2018), the last good to 8%. The cores are frozen, so their polarisation is left out. The atoms described are any H, any hydroxyl's O, the nearest metal to any H on metal and, where electrons are trapped, the nearby metal or pair of metals whose spheres gain most s electrons in r²SCAN. Beside an H, those must also match the metals that hold the electrons in our DFT code. If that leaves no O or no metal, the most changed one is added, which is that within 4 Å whose 1s level the defect moves most, up or down. In, Ga and Zn count as bonded to O within 2.65, 2.35 and 2.5 Å, and to H within 2.45, 2.2 and 2.25, and H to O within 1.3. Against PySCF's r²SCAN with all electrons in 11 small molecules, the gradients at In, Ga and Zn were on average 10 to 12% too small with the usual potentials, and 2 to 4% with semicore ones, which free the next s and p shells. With either they were about 4% too small at O, and 3% too large at H. In four cells of amorphous InGaZnO₄, semicore potentials raised In's by 10%, Ga's by 9% and Zn's by 4%. No value here is corrected for that. In five defects' cells with the usual potentials, a cutoff of 600 eV or four k-points moved an element's in r²SCAN by under 1% on average. No larger cell was tried, and no second code has repeated a film. Against seven measured couplings of Zn, Ga and O in crystalline oxides and hydroxides, r²SCAN's median miss was 20%, which misses our bar of 15%, LAK's 20% and HSE06's 18%. r²SCAN's were 20 to 26% too small at three Ga, 43% at the one Zn, and up to 17% too large at three O. With semicore potentials, which we tried afterwards, its median miss was 18%. We found none at In or H, or in a film."], "members": [{"member": "cell 1, site 149, In 25 (4 O and 1 H)", "r²SCAN": 221.0, "LAK": 221.0, "HSE06": 235.0}, {"member": "cell 2, site 145, In 3 (5 O and 1 H)", "note": "Its form lies over another that a wider search found at its site.", "r²SCAN": 199.0, "LAK": 196.0, "HSE06": 209.0}, {"member": "cell 3, site 79, In 8 (4 O and 1 H)", "r²SCAN": 430.0, "LAK": 426.0, "HSE06": 454.0}, {"member": "cell 3, site 97, In 15 (3 O and 1 H)", "r²SCAN": 368.0, "LAK": 361.0, "HSE06": 383.0}, {"member": "cell 5, site 148, In 19 (3 O and 1 H)", "note": "Its form leaves a lasting rearrangement of the film.", "r²SCAN": 272.0, "LAK": 266.0, "HSE06": 283.0}, {"member": "cell 6, site 133, In 9 (5 O and 1 H)", "r²SCAN": 140.0, "LAK": 138.0, "HSE06": 144.0}, {"member": "cell 7, site 101, In 27 (4 O and 1 H)", "note": "Its form leaves a lasting rearrangement of the film.", "r²SCAN": 332.0, "LAK": 331.0, "HSE06": 344.0}], "agreement": {"margin": 2.0, "all methods": {"on_each_member's_sign": {"agree": 7, "disagree": 0}, "on_each_pair's_order": {"agree": 21, "disagree": 0}}, "LAK against r²SCAN": {"on_each_member's_sign": {"agree": 7, "disagree": 0}, "on_each_pair's_order": {"agree": 21, "disagree": 0}, "mean_difference": -3.29, "mean_absolute_difference_as_percent_of_the_mean_size": 1.2, "mean_absolute_difference_in_changes_between_members_as_percent_of_their_mean_size": 2.5}, "HSE06 against r²SCAN": {"on_each_member's_sign": {"agree": 7, "disagree": 0}, "on_each_pair's_order": {"agree": 21, "disagree": 0}, "mean_difference": 12.9, "mean_absolute_difference_as_percent_of_the_mean_size": 4.6, "mean_absolute_difference_in_changes_between_members_as_percent_of_their_mean_size": 5.5}}}, {"quantity": "the size of ¹¹⁵In's C_Q at the nearest metal to an H on metal at charge −1 (with two electrons trapped on metals), in MHz", "methods_and_checks": ["Plane-wave PAW DFT in VASP 6.6.1, with the potentials In_d, Ga_d_GW, Zn, O and H, at 450 eV, in a periodic amorphous cell of about 72 metal atoms, made self-consistent at the one k-point (¼, ¼, ¼). Each run begins with a rough one in PBEsol, which in a charged cell gives a BRMIX warning, as it starts from neutral atoms. Every run is a single point at a structure that r²SCAN relaxed in our DFT code, in a cell that a learned potential had quenched. A defect's structure is a minimum from a search about one site. It needn't be the lowest there, nor its charge the stable one. The cell has one defect for about 100 O, and a uniform background cancels any charge. Its O are matched to the perfect film's by the least movement, which also names any vacant site, and a distance from the defect is from the nearest of that site and its H. r²SCAN and LAK are meta-GGAs, and HSE06 is a screened hybrid. A quadrupole coupling, as NMR sees it, is C_Q = eQV_zz/h, where V_zz is the largest principal value in size of the electric field gradient at the nucleus, with the atoms at rest and no spin. η is that tensor's asymmetry, from 0 to 1, and near 1 the sign of C_Q means little. Q is 2.85783 for ²H, −25.58 for ¹⁷O, 772 for ¹¹⁵In, 107 for ⁷¹Ga and 122 for ⁶⁷Zn, in mb (Pyykkö, Mol. Phys. 116, 1328, 2018), the last good to 8%. The cores are frozen, so their polarisation is left out. The atoms described are any H, any hydroxyl's O, the nearest metal to any H on metal and, where electrons are trapped, the nearby metal or pair of metals whose spheres gain most s electrons in r²SCAN. Beside an H, those must also match the metals that hold the electrons in our DFT code. If that leaves no O or no metal, the most changed one is added, which is that within 4 Å whose 1s level the defect moves most, up or down. In, Ga and Zn count as bonded to O within 2.65, 2.35 and 2.5 Å, and to H within 2.45, 2.2 and 2.25, and H to O within 1.3. Against PySCF's r²SCAN with all electrons in 11 small molecules, the gradients at In, Ga and Zn were on average 10 to 12% too small with the usual potentials, and 2 to 4% with semicore ones, which free the next s and p shells. With either they were about 4% too small at O, and 3% too large at H. In four cells of amorphous InGaZnO₄, semicore potentials raised In's by 10%, Ga's by 9% and Zn's by 4%. No value here is corrected for that. In five defects' cells with the usual potentials, a cutoff of 600 eV or four k-points moved an element's in r²SCAN by under 1% on average. No larger cell was tried, and no second code has repeated a film. Against seven measured couplings of Zn, Ga and O in crystalline oxides and hydroxides, r²SCAN's median miss was 20%, which misses our bar of 15%, LAK's 20% and HSE06's 18%. r²SCAN's were 20 to 26% too small at three Ga, 43% at the one Zn, and up to 17% too large at three O. With semicore potentials, which we tried afterwards, its median miss was 18%. We found none at In or H, or in a film."], "members": [{"member": "cell 2, site 145, In 3 (4 O and 1 H)", "note": "Its form is shallow in r²SCAN, and may ionise in a larger cell. Its form leaves a lasting rearrangement of the film. Its form lies over another that a wider search found at its site. Its form is of a sort that in HSE06 is almost never as stable as charge +1, except in Ga-rich films with no In.", "r²SCAN": 188.0, "LAK": 187.0, "HSE06": 199.0}, {"member": "cell 3, site 73, from a later search, In 22 (4 O and 1 H)", "note": "Its form is shallow in r²SCAN, and may ionise in a larger cell. Its form is of a sort that in HSE06 is almost never as stable as charge +1, except in Ga-rich films with no In.", "r²SCAN": 166.0, "LAK": 165.0, "HSE06": 171.0}, {"member": "cell 3, site 97, In 15 (4 O and 1 H)", "note": "Its form is shallow in r²SCAN, and may ionise in a larger cell. Its form lies over another that a wider search found at its site. Its form is of a sort that in HSE06 is almost never as stable as charge +1, except in Ga-rich films with no In.", "r²SCAN": 347.0, "LAK": 343.0, "HSE06": 361.0}, {"member": "cell 4, site 115, In 0 (4 O and 1 H)", "note": "Its form is shallow in r²SCAN, and may ionise in a larger cell. Its form lies over another that a wider search found at its site. Its form is of a sort that in HSE06 is almost never as stable as charge +1, except in Ga-rich films with no In.", "r²SCAN": 126.0, "LAK": 126.0, "HSE06": 130.0}, {"member": "cell 5, site 123, In 21 (4 O and 1 H)", "note": "Its form is shallow in r²SCAN, and may ionise in a larger cell. Its form lies over another that a wider search found at its site. Its form is of a sort that in HSE06 is almost never as stable as charge +1, except in Ga-rich films with no In.", "r²SCAN": 308.0, "LAK": 306.0, "HSE06": 323.0}, {"member": "cell 5, site 148, In 26 (4 O and 1 H)", "note": "Its form is shallow in r²SCAN, and may ionise in a larger cell. Its form is of a sort that in HSE06 is almost never as stable as charge +1, except in Ga-rich films with no In.", "r²SCAN": 332.0, "LAK": 331.0, "HSE06": 346.0}, {"member": "cell 6, site 130, from a later search, In 15 (4 O and 1 H)", "note": "Its form is shallow in r²SCAN, and may ionise in a larger cell. Its form lies over another that a wider search found at its site. Its form is of a sort that in HSE06 is almost never as stable as charge +1, except in Ga-rich films with no In.", "r²SCAN": 289.0, "LAK": 288.0, "HSE06": 304.0}, {"member": "cell 7, site 101, In 27 (4 O and 1 H)", "note": "Its form is shallow in r²SCAN, and may ionise in a larger cell. Its form lies over another that a wider search found at its site. Its form is of a sort that in HSE06 is almost never as stable as charge +1, except in Ga-rich films with no In.", "r²SCAN": 244.0, "LAK": 243.0, "HSE06": 255.0}], "agreement": {"margin": 2.0, "all methods": {"on_each_member's_sign": {"agree": 8, "disagree": 0}, "on_each_pair's_order": {"agree": 28, "disagree": 0}}, "LAK against r²SCAN": {"on_each_member's_sign": {"agree": 8, "disagree": 0}, "on_each_pair's_order": {"agree": 28, "disagree": 0}, "mean_difference": -1.38, "mean_absolute_difference_as_percent_of_the_mean_size": 0.6, "mean_absolute_difference_in_changes_between_members_as_percent_of_their_mean_size": 1.2}, "HSE06 against r²SCAN": {"on_each_member's_sign": {"agree": 8, "disagree": 0}, "on_each_pair's_order": {"agree": 28, "disagree": 0}, "mean_difference": 11.1, "mean_absolute_difference_as_percent_of_the_mean_size": 4.5, "mean_absolute_difference_in_changes_between_members_as_percent_of_their_mean_size": 5.0}}}]}